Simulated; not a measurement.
{"material": "Pb in W at 650 K", "family": "solutes at the grain boundaries of liners, plugs and other chip metals", "design": {"metal": "W", "solute": "Pb", "kelvin": 650}, "subject": "A solute's segregation to high-angle grain boundaries of a metal", "method": "The DFT code: r²SCAN with PAW at 420 eV and Gaussian smearing of 0.2 eV, extrapolated to none, with spin where the host is Co, and a starting spin on solutes that may keep one. One solute lies in a crystal of 96 to 128 atoms, or at one of three high-angle boundaries in a periodic bicrystal of 80 to 112. The learned potential PET-OMat (or PET-MAD, for Ti, and for O and F in Co, Mo and W) picks up to four sites at each, and DFT relaxes them. The boundaries' widths, the harmonic vibrations and the thermal expansion come from such a potential. White and Coghlan's isotherm combines the sites. Each energy is corrected, from DFT's stress, for the strain that the cell would release if the grain could swell or the boundary widen. The boundary's stiffness is the potential's.", "check_against_measurements": {"summary": "No usable free energy of one solute was found measured in any of these metals, so the checks are on others. On fourteen pairs in Cu, Ni, Al, Pt and Nb, the change between two solutes was 0.28 eV off, against 0.46 for predicting no change, and on ten in Fe it was 0.55 against 0.35, mostly since P and S were 1.1 and 0.7 eV too strong, with nearly every large change in the right direction. The measured values were about 0.6 of ours, so the error grows with the strength. Four pairs in hcp metals were checked, which is too few for a verdict. Ca and Y in Mg (−0.37 and −0.25 eV) were near the −0.32 and −0.27 that we derived from single boundaries' profiles (Mouhib 2024, whose own value from the peak is about −0.16, and Robson 2016). Co and Cr in Zr were too strong by 1.2 and 0.5 eV, against tracer diffusion's −0.07 and 0 (Corvalán Moya 2007), and the cause is unchecked. In an as-grown Ru film, which needn't be at equilibrium, one impurity that segregates in our calculation wasn't enriched at the boundaries (Wang and co-workers). Nothing checks the deepest site or the added volume, and the clean boundaries' energies, which the reports print, failed a check against hot metals, by threefold in W and Mo.", "properties": {"free energy of segregation to the boundaries": {"bar": "unchecked", "least_change_taken_as_resolved": "0.7 eV"}}, "failed": {"a clean boundary's energy": "an error in a change of 0.60 in the logarithm, against a bar of 0.30 and 0.50 for predicting no change"}}, "limits": "Three ordered boundaries stand for a polycrystal's. The sites fill independently, so solutes neither attract nor repel one another, beyond their own images 5 to 10 Å away. Whether the solute would dissolve or precipitate isn't tested. A site is set aside if the boundary rebuilds around it and stays so without the solute. In the small cell one grain can slide about 1 Å towards a solute. Such sites are kept, and their number is rough. A solute with no preference comes out near −0.05 eV, since the sites that are counted can make several monolayers. The boundaries in Ti, hcp Co and Au include twins or other boundaries of low energy, since some that are more general rebuild in the potential. r²SCAN in the DFT code gives hcp Co a fault of −75 mJ/m², against a measured 27 (Korner 1983), and magnetises Pd, which is held nonmagnetic here. The causes are unchecked. A solute with spin starts from one state in each cell, and no lower one is sought. In test cells of non-magnetic metals, of which only Cu's had a grain boundary, other starts lowered none by more than 0.13 eV, except Co in Au (0.7 eV). At the twist boundaries of Ti and hcp Co, the k-mesh lacks some of the cell's symmetry along its long axis, which the DFT code may warn of. The effect wasn't measured.", "values": [{"property": "volume that one dissolved atom adds", "value": 5.852, "unit": "Å³"}, {"property": "free energy of segregation to the boundaries", "value": -2.142, "unit": "eV"}, {"property": "segregation energy at the deepest site that was calculated", "value": -2.566, "unit": "eV"}], "free_energy_of_segregation_eV_by_kelvin": {"400": -2.209, "500": -2.187, "600": -2.158, "700": -2.125, "800": -2.09, "900": -2.054}, "report": "W is bcc here, with a = 3.169 Å and a bulk modulus of 320 GPa.\nIn the grain, Pb (in place of one W, 14 neighbours at 2.83–3.17 Å and the next at 4.50) changes the volume by +5.85 Å³, or +37% of one W atom's. The learned potential PET-OMat relaxed that cell, and r²SCAN relaxed it further.\nThe energy to move one Pb from the grain to each site, without vibrations, so that a negative one attracts it. The learned potential PET-OMat picked and first relaxed these sites, and r²SCAN in the DFT code relaxed them further wherever its forces asked for that. A site's number names a place in that clean boundary, and is the same for every solute in this metal. Its count can take in other sites that are nearly alike.\n  Σ3(111) tilt, clean 2.58 J/m² at 0 K:\n    -2.22 eV, counted as 5.7 sites/nm² (in place of one W, 0.0 Å from site 3, 14 neighbours at 2.94–3.30 Å and the next at 4.48)\n    -1.62 eV, counted as 11.5 sites/nm² (in place of one W, 0.4 Å from site 2, 3 neighbours at 2.74 Å and the next at 2.96)\n  Σ5(310) tilt, clean 2.38 J/m² at 0 K:\n    -1.56 eV, counted as 6.3 sites/nm² (in place of one W, 0.2 Å from site 2, 14 neighbours at 2.74–3.45 Å and the next at 4.14)\n    -1.30 eV, counted as 12.6 sites/nm² (in place of one W, 0.1 Å from site 1, with like sites only 2.57 Å apart, 13 neighbours at 2.64–3.48 Å and the next at 3.97)\n    -0.79 eV, counted as 12.6 sites/nm² (in place of one W, 0.1 Å from site 3, 13 neighbours at 2.76–3.27 Å and the next at 3.99)\n  Σ5(210) tilt, clean 2.93 J/m² at 0 K:\n    -2.57 eV, counted as 4.5 sites/nm² (in place of one W, 0.1 Å from site 1, 12 neighbours at 2.65–3.37 Å and the next at 3.89)\n    -2.50 eV, counted as 4.5 sites/nm² (in place of one W, 0.1 Å from site 4, 12 neighbours at 2.66–3.39 Å and the next at 3.97)\n    -2.08 eV, counted as 4.5 sites/nm² (in place of one W, 0.4 Å from site 10, with like sites only 2.83 Å apart, 14 neighbours at 2.79–3.51 Å and the next at 4.20)\n    Sites set aside, since the metal stayed rebuilt in the potential once the solute was gone: 3.\nTo the three boundaries together, at 650 K and a quarter of a monolayer, the free energy of segregation is -2.14 eV. It would be -2.21 without the vibrations and thermal expansion, which are the learned potential's, on the structures that it relaxed.", "cells": [{"cell": "clean grain", "k_mesh": [6, 6, 6], "energy_eV": -1330853.9643856292, "stress_GPa": [[0.0317, 0.0, -0.0], [0.0, 0.0317, 0.0], [-0.0, 0.0, 0.0317]], "total_site_moment_bohr_magnetons": 0.0, "start_made_by": "the ideal lattice", "start_angstrom": {"symbols": ["W", "W", "W", "W", "W", "W", "W", "W", "W", "W", "W", "W", "W", "W", "W", "W", "W", "W", "W", "W", "W", "W", "W", "W", "W", "W", "W", "W", "W", "W", "W", "W", "W", "W", "W", "W", "W", "W", "W", "W", "W", "W", "W", "W", "W", "W", "W", "W", "W", "W", "W", "W", "W", "W", "W", "W", "W", "W", "W", "W", "W", "W", "W", "W", "W", "W", "W", "W", "W", "W", "W", "W", "W", "W", "W", "W", "W", "W", "W", "W", "W", "W", "W", "W", "W", "W", "W", "W", "W", "W", "W", "W", "W", "W", "W", "W", "W", "W", "W", "W", "W", "W", "W", "W", "W", "W", "W", "W", "W", "W", "W", "W", "W", "W", "W", "W", "W", "W", "W", "W", "W", "W", "W", "W", "W", "W", "W", "W"], "cell": [[12.6752, 0.0, 0.0], [0.0, 12.6752, 0.0], [0.0, 0.0, 12.6752]], "positions": [[0.0, 0.0, 0.0], [1.5844, 1.5844, 1.5844], [0.0, 0.0, 3.1688], [1.5844, 1.5844, 4.7532], [0.0, 0.0, 6.3376], [1.5844, 1.5844, 7.922], [0.0, 0.0, 9.5064], [1.5844, 1.5844, 11.0908], [0.0, 3.1688, 0.0], [1.5844, 4.7532, 1.5844], [0.0, 3.1688, 3.1688], [1.5844, 4.7532, 4.7532], [0.0, 3.1688, 6.3376], [1.5844, 4.7532, 7.922], [0.0, 3.1688, 9.5064], [1.5844, 4.7532, 11.0908], [0.0, 6.3376, 0.0], [1.5844, 7.922, 1.5844], [0.0, 6.3376, 3.1688], [1.5844, 7.922, 4.7532], [0.0, 6.3376, 6.3376], [1.5844, 7.922, 7.922], [0.0, 6.3376, 9.5064], [1.5844, 7.922, 11.0908], [0.0, 9.5064, 0.0], [1.5844, 11.0908, 1.5844], [0.0, 9.5064, 3.1688], [1.5844, 11.0908, 4.7532], [0.0, 9.5064, 6.3376], [1.5844, 11.0908, 7.922], [0.0, 9.5064, 9.5064], [1.5844, 11.0908, 11.0908], [3.1688, 0.0, 0.0], [4.7532, 1.5844, 1.5844], [3.1688, 0.0, 3.1688], [4.7532, 1.5844, 4.7532], [3.1688, 0.0, 6.3376], [4.7532, 1.5844, 7.922], [3.1688, 0.0, 9.5064], [4.7532, 1.5844, 11.0908], [3.1688, 3.1688, 0.0], [4.7532, 4.7532, 1.5844], [3.1688, 3.1688, 3.1688], [4.7532, 4.7532, 4.7532], [3.1688, 3.1688, 6.3376], [4.7532, 4.7532, 7.922], [3.1688, 3.1688, 9.5064], [4.7532, 4.7532, 11.0908], [3.1688, 6.3376, 0.0], [4.7532, 7.922, 1.5844], [3.1688, 6.3376, 3.1688], [4.7532, 7.922, 4.7532], [3.1688, 6.3376, 6.3376], [4.7532, 7.922, 7.922], [3.1688, 6.3376, 9.5064], [4.7532, 7.922, 11.0908], [3.1688, 9.5064, 0.0], [4.7532, 11.0908, 1.5844], [3.1688, 9.5064, 3.1688], [4.7532, 11.0908, 4.7532], [3.1688, 9.5064, 6.3376], [4.7532, 11.0908, 7.922], [3.1688, 9.5064, 9.5064], [4.7532, 11.0908, 11.0908], [6.3376, 0.0, 0.0], [7.922, 1.5844, 1.5844], [6.3376, 0.0, 3.1688], [7.922, 1.5844, 4.7532], [6.3376, 0.0, 6.3376], [7.922, 1.5844, 7.922], [6.3376, 0.0, 9.5064], [7.922, 1.5844, 11.0908], [6.3376, 3.1688, 0.0], [7.922, 4.7532, 1.5844], [6.3376, 3.1688, 3.1688], [7.922, 4.7532, 4.7532], [6.3376, 3.1688, 6.3376], [7.922, 4.7532, 7.922], [6.3376, 3.1688, 9.5064], [7.922, 4.7532, 11.0908], [6.3376, 6.3376, 0.0], [7.922, 7.922, 1.5844], [6.3376, 6.3376, 3.1688], [7.922, 7.922, 4.7532], [6.3376, 6.3376, 6.3376], [7.922, 7.922, 7.922], [6.3376, 6.3376, 9.5064], [7.922, 7.922, 11.0908], [6.3376, 9.5064, 0.0], [7.922, 11.0908, 1.5844], [6.3376, 9.5064, 3.1688], [7.922, 11.0908, 4.7532], [6.3376, 9.5064, 6.3376], [7.922, 11.0908, 7.922], [6.3376, 9.5064, 9.5064], [7.922, 11.0908, 11.0908], [9.5064, 0.0, 0.0], [11.0908, 1.5844, 1.5844], [9.5064, 0.0, 3.1688], [11.0908, 1.5844, 4.7532], [9.5064, 0.0, 6.3376], [11.0908, 1.5844, 7.922], [9.5064, 0.0, 9.5064], [11.0908, 1.5844, 11.0908], [9.5064, 3.1688, 0.0], [11.0908, 4.7532, 1.5844], [9.5064, 3.1688, 3.1688], [11.0908, 4.7532, 4.7532], [9.5064, 3.1688, 6.3376], [11.0908, 4.7532, 7.922], [9.5064, 3.1688, 9.5064], [11.0908, 4.7532, 11.0908], [9.5064, 6.3376, 0.0], [11.0908, 7.922, 1.5844], [9.5064, 6.3376, 3.1688], [11.0908, 7.922, 4.7532], [9.5064, 6.3376, 6.3376], [11.0908, 7.922, 7.922], [9.5064, 6.3376, 9.5064], [11.0908, 7.922, 11.0908], [9.5064, 9.5064, 0.0], [11.0908, 11.0908, 1.5844], [9.5064, 9.5064, 3.1688], [11.0908, 11.0908, 4.7532], [9.5064, 9.5064, 6.3376], [11.0908, 11.0908, 7.922], [9.5064, 9.5064, 9.5064], [11.0908, 11.0908, 11.0908]]}, "relaxed_by_dft_angstrom": {"symbols": ["W", "W", "W", "W", "W", "W", "W", "W", "W", "W", "W", "W", "W", "W", "W", "W", "W", "W", "W", "W", "W", "W", "W", "W", "W", "W", "W", "W", "W", "W", "W", "W", "W", "W", "W", "W", "W", "W", "W", "W", "W", "W", "W", "W", "W", "W", "W", "W", "W", "W", "W", "W", "W", "W", "W", "W", "W", "W", "W", "W", "W", "W", "W", "W", "W", "W", "W", "W", "W", "W", "W", "W", "W", "W", "W", "W", "W", "W", "W", "W", "W", "W", "W", "W", "W", "W", "W", "W", "W", "W", "W", "W", "W", "W", "W", "W", "W", "W", "W", "W", "W", "W", "W", "W", "W", "W", "W", "W", "W", "W", "W", "W", "W", "W", "W", "W", "W", "W", "W", "W", "W", "W", "W", "W", "W", "W", "W", "W"], "cell": [[12.6752, 0.0, 0.0], [0.0, 12.6752, 0.0], [0.0, 0.0, 12.6752]], "positions": [[-0.0, -0.0, -0.0], [1.5844, 1.5844, 1.5844], [-0.0, -0.0, 3.1688], [1.5844, 1.5844, 4.7532], [-0.0, -0.0, 6.3376], [1.5844, 1.5844, 7.922], [-0.0, -0.0, 9.5064], [1.5844, 1.5844, 11.0908], [-0.0, 3.1688, -0.0], [1.5844, 4.7532, 1.5844], [-0.0, 3.1688, 3.1688], [1.5844, 4.7532, 4.7532], [-0.0, 3.1688, 6.3376], [1.5844, 4.7532, 7.922], [-0.0, 3.1688, 9.5064], [1.5844, 4.7532, 11.0908], [-0.0, 6.3376, -0.0], [1.5844, 7.922, 1.5844], [-0.0, 6.3376, 3.1688], [1.5844, 7.922, 4.7532], [-0.0, 6.3376, 6.3376], [1.5844, 7.922, 7.922], [-0.0, 6.3376, 9.5064], [1.5844, 7.922, 11.0908], [-0.0, 9.5064, -0.0], [1.5844, 11.0908, 1.5844], [-0.0, 9.5064, 3.1688], [1.5844, 11.0908, 4.7532], [-0.0, 9.5064, 6.3376], [1.5844, 11.0908, 7.922], [-0.0, 9.5064, 9.5064], [1.5844, 11.0908, 11.0908], [3.1688, -0.0, -0.0], [4.7532, 1.5844, 1.5844], [3.1688, -0.0, 3.1688], [4.7532, 1.5844, 4.7532], [3.1688, -0.0, 6.3376], [4.7532, 1.5844, 7.922], [3.1688, -0.0, 9.5064], [4.7532, 1.5844, 11.0908], [3.1688, 3.1688, -0.0], [4.7532, 4.7532, 1.5844], [3.1688, 3.1688, 3.1688], [4.7532, 4.7532, 4.7532], [3.1688, 3.1688, 6.3376], [4.7532, 4.7532, 7.922], [3.1688, 3.1688, 9.5064], [4.7532, 4.7532, 11.0908], [3.1688, 6.3376, -0.0], [4.7532, 7.922, 1.5844], [3.1688, 6.3376, 3.1688], [4.7532, 7.922, 4.7532], [3.1688, 6.3376, 6.3376], [4.7532, 7.922, 7.922], [3.1688, 6.3376, 9.5064], [4.7532, 7.922, 11.0908], [3.1688, 9.5064, -0.0], [4.7532, 11.0908, 1.5844], [3.1688, 9.5064, 3.1688], [4.7532, 11.0908, 4.7532], [3.1688, 9.5064, 6.3376], [4.7532, 11.0908, 7.922], [3.1688, 9.5064, 9.5064], [4.7532, 11.0908, 11.0908], [6.3376, -0.0, -0.0], [7.922, 1.5844, 1.5844], [6.3376, -0.0, 3.1688], [7.922, 1.5844, 4.7532], [6.3376, -0.0, 6.3376], [7.922, 1.5844, 7.922], [6.3376, -0.0, 9.5064], [7.922, 1.5844, 11.0908], [6.3376, 3.1688, -0.0], [7.922, 4.7532, 1.5844], [6.3376, 3.1688, 3.1688], [7.922, 4.7532, 4.7532], [6.3376, 3.1688, 6.3376], [7.922, 4.7532, 7.922], [6.3376, 3.1688, 9.5064], [7.922, 4.7532, 11.0908], [6.3376, 6.3376, -0.0], [7.922, 7.922, 1.5844], [6.3376, 6.3376, 3.1688], [7.922, 7.922, 4.7532], [6.3376, 6.3376, 6.3376], [7.922, 7.922, 7.922], [6.3376, 6.3376, 9.5064], [7.922, 7.922, 11.0908], [6.3376, 9.5064, -0.0], [7.922, 11.0908, 1.5844], [6.3376, 9.5064, 3.1688], [7.922, 11.0908, 4.7532], [6.3376, 9.5064, 6.3376], [7.922, 11.0908, 7.922], [6.3376, 9.5064, 9.5064], [7.922, 11.0908, 11.0908], [9.5064, -0.0, -0.0], [11.0908, 1.5844, 1.5844], [9.5064, -0.0, 3.1688], [11.0908, 1.5844, 4.7532], [9.5064, -0.0, 6.3376], [11.0908, 1.5844, 7.922], [9.5064, -0.0, 9.5064], [11.0908, 1.5844, 11.0908], [9.5064, 3.1688, -0.0], [11.0908, 4.7532, 1.5844], [9.5064, 3.1688, 3.1688], [11.0908, 4.7532, 4.7532], [9.5064, 3.1688, 6.3376], [11.0908, 4.7532, 7.922], [9.5064, 3.1688, 9.5064], [11.0908, 4.7532, 11.0908], [9.5064, 6.3376, -0.0], [11.0908, 7.922, 1.5844], [9.5064, 6.3376, 3.1688], [11.0908, 7.922, 4.7532], [9.5064, 6.3376, 6.3376], [11.0908, 7.922, 7.922], [9.5064, 6.3376, 9.5064], [11.0908, 7.922, 11.0908], [9.5064, 9.5064, -0.0], [11.0908, 11.0908, 1.5844], [9.5064, 9.5064, 3.1688], [11.0908, 11.0908, 4.7532], [9.5064, 9.5064, 6.3376], [11.0908, 11.0908, 7.922], [9.5064, 9.5064, 9.5064], [11.0908, 11.0908, 11.0908]]}}, {"cell": "grain with one Pb", "site": "in place of one W, 14 neighbours at 2.83–3.17 Å and the next at 4.50", "energy_from_the_grain_eV": 0.0, "k_mesh": [6, 6, 6], "energy_eV": -1332374.0671133962, "stress_GPa": [[-0.8873, -0.0, -0.0], [-0.0, -0.8873, -0.0], [-0.0, -0.0, -0.8873]], "total_site_moment_bohr_magnetons": 0.0, "start_made_by": "relaxation in the learned potential PET-OMat", "start_angstrom": {"symbols": ["Pb", "W", "W", "W", "W", "W", "W", "W", "W", "W", "W", "W", "W", "W", "W", "W", "W", "W", "W", "W", "W", "W", "W", "W", "W", "W", "W", "W", "W", "W", "W", "W", "W", "W", "W", "W", "W", "W", "W", "W", "W", "W", "W", "W", "W", "W", "W", "W", "W", "W", "W", "W", "W", "W", "W", "W", "W", "W", "W", "W", "W", "W", "W", "W", "W", "W", "W", "W", "W", "W", "W", "W", "W", "W", "W", "W", "W", "W", "W", "W", "W", "W", "W", "W", "W", "W", "W", "W", "W", "W", "W", "W", "W", "W", "W", "W", "W", "W", "W", "W", "W", "W", "W", "W", "W", "W", "W", "W", "W", "W", "W", "W", "W", "W", "W", "W", "W", "W", "W", "W", "W", "W", "W", "W", "W", "W", "W", "W"], "cell": [[12.6752, 0.0, 0.0], [0.0, 12.6752, 0.0], [0.0, 0.0, 12.6752]], "positions": [[0.000457, 0.001355, 0.004553], [1.628387, 1.629285, 1.632482], [0.000457, 0.001355, 3.179617], [1.586404, 1.587302, 4.768139], [0.000457, 0.001355, 6.342153], [1.586404, 1.587302, 7.916166], [0.000457, 0.001355, 9.504689], [1.628387, 1.629285, 11.051823], [0.000457, 3.176419, 0.004553], [1.586404, 4.764942, 1.5905], [0.000457, 3.176868, 3.180065], [1.58548, 4.755676, 4.758874], [0.000457, 3.170643, 6.342153], [1.58548, 4.755676, 7.925432], [0.000457, 3.176868, 9.50424], [1.586404, 4.764942, 11.093806], [0.000457, 6.338955, 0.004553], [1.586404, 7.912969, 1.5905], [0.000457, 6.338955, 3.173841], [1.58548, 7.922235, 4.758874], [0.000457, 6.338955, 6.342153], [1.58548, 7.922235, 7.925432], [0.000457, 6.338955, 9.510465], [1.586404, 7.912969, 11.093806], [0.000457, 9.501491, 0.004553], [1.628387, 11.048626, 1.632482], [0.000457, 9.501043, 3.180065], [1.586404, 11.090609, 4.768139], [0.000457, 9.507267, 6.342153], [1.586404, 11.090609, 7.916166], [0.000457, 9.501043, 9.50424], [1.628387, 11.048626, 11.051823], [3.175521, 0.001355, 0.004553], [4.764044, 1.587302, 1.5905], [3.17597, 0.001355, 3.180065], [4.754778, 1.586378, 4.758874], [3.169745, 0.001355, 6.342153], [4.754778, 1.586378, 7.925432], [3.17597, 0.001355, 9.50424], [4.764044, 1.587302, 11.093806], [3.17597, 3.176868, 0.004553], [4.754778, 4.755676, 1.589576], [3.173617, 3.174516, 3.177713], [4.756141, 4.757039, 4.760237], [3.170664, 3.171562, 6.342153], [4.756141, 4.757039, 7.924069], [3.173617, 3.174516, 9.506593], [4.754778, 4.755676, 11.09473], [3.169745, 6.338955, 0.004553], [4.754778, 7.922235, 1.589576], [3.170664, 6.338955, 3.174759], [4.756141, 7.920871, 4.760237], [3.171181, 6.338955, 6.342153], [4.756141, 7.920871, 7.924069], [3.170664, 6.338955, 9.509546], [4.754778, 7.922235, 11.09473], [3.17597, 9.501043, 0.004553], [4.764044, 11.090609, 1.5905], [3.173617, 9.503395, 3.177713], [4.754778, 11.091533, 4.758874], [3.170664, 9.506349, 6.342153], [4.754778, 11.091533, 7.925432], [3.173617, 9.503395, 9.506593], [4.764044, 11.090609, 11.093806], [6.338057, 0.001355, 0.004553], [7.912071, 1.587302, 1.5905], [6.338057, 0.001355, 3.173841], [7.921337, 1.586378, 4.758874], [6.338057, 0.001355, 6.342153], [7.921337, 1.586378, 7.925432], [6.338057, 0.001355, 9.510465], [7.912071, 1.587302, 11.093806], [6.338057, 3.170643, 0.004553], [7.921337, 4.755676, 1.589576], [6.338057, 3.171562, 3.174759], [7.919973, 4.757039, 4.760237], [6.338057, 3.172079, 6.342153], [7.919973, 4.757039, 7.924069], [6.338057, 3.171562, 9.509546], [7.921337, 4.755676, 11.09473], [6.338057, 6.338955, 0.004553], [7.921337, 7.922235, 1.589576], [6.338057, 6.338955, 3.175277], [7.919973, 7.920871, 4.760237], [6.338057, 6.338955, 6.342153], [7.919973, 7.920871, 7.924069], [6.338057, 6.338955, 9.509029], [7.921337, 7.922235, 11.09473], [6.338057, 9.507267, 0.004553], [7.912071, 11.090609, 1.5905], [6.338057, 9.506349, 3.174759], [7.921337, 11.091533, 4.758874], [6.338057, 9.505831, 6.342153], [7.921337, 11.091533, 7.925432], [6.338057, 9.506349, 9.509546], [7.912071, 11.090609, 11.093806], [9.500593, 0.001355, 0.004553], [11.047728, 1.629285, 1.632482], [9.500145, 0.001355, 3.180065], [11.08971, 1.587302, 4.768139], [9.506369, 0.001355, 6.342153], [11.08971, 1.587302, 7.916166], [9.500145, 0.001355, 9.50424], [11.047728, 1.629285, 11.051823], [9.500145, 3.176868, 0.004553], [11.08971, 4.764942, 1.5905], [9.502497, 3.174516, 3.177713], [11.090634, 4.755676, 4.758874], [9.505451, 3.171562, 6.342153], [11.090634, 4.755676, 7.925432], [9.502497, 3.174516, 9.506593], [11.08971, 4.764942, 11.093806], [9.506369, 6.338955, 0.004553], [11.08971, 7.912969, 1.5905], [9.505451, 6.338955, 3.174759], [11.090634, 7.922235, 4.758874], [9.504933, 6.338955, 6.342153], [11.090634, 7.922235, 7.925432], [9.505451, 6.338955, 9.509546], [11.08971, 7.912969, 11.093806], [9.500145, 9.501043, 0.004553], [11.047728, 11.048626, 1.632482], [9.502497, 9.503395, 3.177713], [11.08971, 11.090609, 4.768139], [9.505451, 9.506349, 6.342153], [11.08971, 11.090609, 7.916166], [9.502497, 9.503395, 9.506593], [11.047728, 11.048626, 11.051823]]}, "relaxed_by_dft_angstrom": {"symbols": ["Pb", "W", "W", "W", "W", "W", "W", "W", "W", "W", "W", "W", "W", "W", "W", "W", "W", "W", "W", "W", "W", "W", "W", "W", "W", "W", "W", "W", "W", "W", "W", "W", "W", "W", "W", "W", "W", "W", "W", "W", "W", "W", "W", "W", "W", "W", "W", "W", "W", "W", "W", "W", "W", "W", "W", "W", "W", "W", "W", "W", "W", "W", "W", "W", "W", "W", "W", "W", "W", "W", "W", "W", "W", "W", "W", "W", "W", "W", "W", "W", "W", "W", "W", "W", "W", "W", "W", "W", "W", "W", "W", "W", "W", "W", "W", "W", "W", "W", "W", "W", "W", "W", "W", "W", "W", "W", "W", "W", "W", "W", "W", "W", "W", "W", "W", "W", "W", "W", "W", "W", "W", "W", "W", "W", "W", "W", "W", "W"], "cell": [[12.6752, 0.0, 0.0], [0.0, 12.6752, 0.0], [0.0, 0.0, 12.6752]], "positions": [[0.000457, 0.001355, 0.004553], [1.632777, 1.633675, 1.636873], [0.000457, 0.001355, 3.172528], [1.586565, 1.587463, 4.768474], [0.000457, 0.001355, 6.342153], [1.586565, 1.587463, 7.915832], [0.000457, 0.001355, 9.511777], [1.632777, 1.633675, 11.047433], [0.000457, 3.169331, 0.004553], [1.586565, 4.765276, 1.590661], [0.000457, 3.181165, 3.184362], [1.585704, 4.755704, 4.758901], [0.000457, 3.171686, 6.342153], [1.585704, 4.755704, 7.925404], [0.000457, 3.181165, 9.499944], [1.586565, 4.765276, 11.093645], [0.000457, 6.338955, 0.004553], [1.586565, 7.912634, 1.590661], [0.000457, 6.338955, 3.174883], [1.585704, 7.922207, 4.758901], [0.000457, 6.338955, 6.342153], [1.585704, 7.922207, 7.925404], [0.000457, 6.338955, 9.509422], [1.586565, 7.912634, 11.093645], [0.000457, 9.50858, 0.004553], [1.632777, 11.044235, 1.636873], [0.000457, 9.496746, 3.184362], [1.586565, 11.090448, 4.768474], [0.000457, 9.506225, 6.342153], [1.586565, 11.090448, 7.915832], [0.000457, 9.496746, 9.499944], [1.632777, 11.044235, 11.047433], [3.168433, 0.001355, 0.004553], [4.764378, 1.587463, 1.590661], [3.180266, 0.001355, 3.184362], [4.754806, 1.586602, 4.758901], [3.170788, 0.001355, 6.342153], [4.754806, 1.586602, 7.925404], [3.180266, 0.001355, 9.499944], [4.764378, 1.587463, 11.093645], [3.180266, 3.181165, 0.004553], [4.754806, 4.755704, 1.589799], [3.174498, 3.175396, 3.178593], [4.755965, 4.756863, 4.76006], [3.170498, 3.171396, 6.342153], [4.755965, 4.756863, 7.924245], [3.174498, 3.175396, 9.505713], [4.754806, 4.755704, 11.094506], [3.170788, 6.338955, 0.004553], [4.754806, 7.922207, 1.589799], [3.170498, 6.338955, 3.174594], [4.755965, 7.921048, 4.76006], [3.174121, 6.338955, 6.342153], [4.755965, 7.921048, 7.924245], [3.170498, 6.338955, 9.509712], [4.754806, 7.922207, 11.094506], [3.180266, 9.496746, 0.004553], [4.764378, 11.090448, 1.590661], [3.174498, 9.502515, 3.178593], [4.754806, 11.091309, 4.758901], [3.170498, 9.506514, 6.342153], [4.754806, 11.091309, 7.925404], [3.174498, 9.502515, 9.505713], [4.764378, 11.090448, 11.093645], [6.338057, 0.001355, 0.004553], [7.911736, 1.587463, 1.590661], [6.338057, 0.001355, 3.174883], [7.921309, 1.586602, 4.758901], [6.338057, 0.001355, 6.342153], [7.921309, 1.586602, 7.925404], [6.338057, 0.001355, 9.509422], [7.911736, 1.587463, 11.093645], [6.338057, 3.171686, 0.004553], [7.921309, 4.755704, 1.589799], [6.338057, 3.171396, 3.174594], [7.92015, 4.756863, 4.76006], [6.338057, 3.175019, 6.342153], [7.92015, 4.756863, 7.924245], [6.338057, 3.171396, 9.509712], [7.921309, 4.755704, 11.094506], [6.338057, 6.338955, 0.004553], [7.921309, 7.922207, 1.589799], [6.338057, 6.338955, 3.178217], [7.92015, 7.921048, 4.76006], [6.338057, 6.338955, 6.342153], [7.92015, 7.921048, 7.924245], [6.338057, 6.338955, 9.506089], [7.921309, 7.922207, 11.094506], [6.338057, 9.506225, 0.004553], [7.911736, 11.090448, 1.590661], [6.338057, 9.506514, 3.174594], [7.921309, 11.091309, 4.758901], [6.338057, 9.502891, 6.342153], [7.921309, 11.091309, 7.925404], [6.338057, 9.506514, 9.509712], [7.911736, 11.090448, 11.093645], [9.507682, 0.001355, 0.004553], [11.043337, 1.633675, 1.636873], [9.495848, 0.001355, 3.184362], [11.089549, 1.587463, 4.768474], [9.505327, 0.001355, 6.342153], [11.089549, 1.587463, 7.915832], [9.495848, 0.001355, 9.499944], [11.043337, 1.633675, 11.047433], [9.495848, 3.181165, 0.004553], [11.089549, 4.765276, 1.590661], [9.501617, 3.175396, 3.178593], [11.090411, 4.755704, 4.758901], [9.505616, 3.171396, 6.342153], [11.090411, 4.755704, 7.925404], [9.501617, 3.175396, 9.505713], [11.089549, 4.765276, 11.093645], [9.505327, 6.338955, 0.004553], [11.089549, 7.912634, 1.590661], [9.505616, 6.338955, 3.174594], [11.090411, 7.922207, 4.758901], [9.501993, 6.338955, 6.342153], [11.090411, 7.922207, 7.925404], [9.505616, 6.338955, 9.509712], [11.089549, 7.912634, 11.093645], [9.495848, 9.496746, 0.004553], [11.043337, 11.044235, 1.636873], [9.501617, 9.502515, 3.178593], [11.089549, 11.090448, 4.768474], [9.505616, 9.506514, 6.342153], [11.089549, 11.090448, 7.915832], [9.501617, 9.502515, 9.505713], [11.043337, 11.044235, 11.047433]]}}, {"cell": "clean Σ3(111) tilt boundary", "k_mesh": [5, 5, 2], "energy_eV": -998118.0298213629, "stress_GPa": [[3.2011, 0.0045, -0.0], [0.0045, 3.2063, 0.0], [-0.0, 0.0, 0.6049]], "total_site_moment_bohr_magnetons": 0.0, "start_made_by": "relaxation in the learned potential PET-OMat", "start_angstrom": {"symbols": ["W", "W", "W", "W", "W", "W", "W", "W", "W", "W", "W", "W", "W", "W", "W", "W", "W", "W", "W", "W", "W", "W", "W", "W", "W", "W", "W", "W", "W", "W", "W", "W", "W", "W", "W", "W", "W", "W", "W", "W", "W", "W", "W", "W", "W", "W", "W", "W", "W", "W", "W", "W", "W", "W", "W", "W", "W", "W", "W", "W", "W", "W", "W", "W", "W", "W", "W", "W", "W", "W", "W", "W", "W", "W", "W", "W", "W", "W", "W", "W", "W", "W", "W", "W", "W", "W", "W", "W", "W", "W", "W", "W", "W", "W", "W", "W"], "cell": [[8.96272, -0.0, -0.0], [4.48136, 7.761943, -0.0], [-2.24068, 1.293657, 22.683283]], "positions": [[3.373783, 1.951391, 17.48035], [5.614534, 3.245007, 18.725477], [7.855053, 4.538757, 19.48855], [3.374066, 1.951228, 20.377689], [5.614447, 3.245057, 21.345914], [7.854928, 4.538829, 22.229298], [1.132801, 0.657908, 0.478503], [3.373283, 1.95168, 1.361887], [5.613664, 3.245509, 2.330112], [1.132676, 0.65798, 3.219251], [3.373195, 1.95173, 3.982324], [5.613946, 3.245346, 5.227451], [5.614208, 3.245195, 16.236951], [3.373164, 4.539063, 15.473301], [3.37325, 1.951699, 14.583852], [5.613972, 3.245331, 13.614098], [3.37338, 4.538938, 12.741907], [3.373524, 1.95154, 11.819066], [5.614205, 3.245197, 10.888735], [1.132989, 0.657799, 9.965894], [3.373757, 1.951406, 9.093703], [5.614479, 3.245039, 8.123949], [1.133206, 0.657674, 7.2345], [3.373521, 1.951542, 6.47085], [5.614463, 5.832362, 17.48035], [7.855214, 7.125979, 18.725477], [10.095733, 8.419729, 19.48855], [5.614745, 5.832199, 20.377689], [7.855127, 7.126029, 21.345914], [10.095608, 8.419801, 22.229298], [3.373481, 4.538879, 0.478503], [5.613963, 5.832651, 1.361887], [7.854344, 7.126481, 2.330112], [3.373356, 4.538952, 3.219251], [5.613875, 5.832702, 3.982324], [7.854626, 7.126318, 5.227451], [7.854888, 7.126167, 16.236951], [5.613844, 8.420034, 15.473301], [5.61393, 5.83267, 14.583852], [7.854652, 7.126303, 13.614098], [5.61406, 8.419909, 12.741907], [5.614204, 5.832512, 11.819066], [7.854885, 7.126169, 10.888735], [3.373669, 4.538771, 9.965894], [5.614437, 5.832377, 9.093703], [7.855159, 7.12601, 8.123949], [3.373886, 4.538646, 7.2345], [5.614201, 5.832514, 6.47085], [-1.107577, 1.951391, 17.48035], [1.133174, 3.245007, 18.725477], [3.373693, 4.538757, 19.48855], [-1.107294, 1.951228, 20.377689], [1.133087, 3.245057, 21.345914], [3.373568, 4.538829, 22.229298], [5.614161, 0.657908, 0.478503], [7.854642, 1.95168, 1.361887], [10.095024, 3.245509, 2.330112], [5.614036, 0.65798, 3.219251], [7.854555, 1.95173, 3.982324], [10.095306, 3.245346, 5.227451], [1.132848, 3.245195, 16.236951], [7.854524, 4.539063, 15.473301], [7.85461, 1.951699, 14.583852], [1.132612, 3.245331, 13.614098], [7.85474, 4.538938, 12.741907], [7.854884, 1.95154, 11.819066], [1.132845, 3.245197, 10.888735], [5.614349, 0.657799, 9.965894], [7.855117, 1.951406, 9.093703], [1.133119, 3.245039, 8.123949], [5.614566, 0.657674, 7.2345], [7.854881, 1.951542, 6.47085], [1.133103, 5.832362, 17.48035], [3.373854, 7.125979, 18.725477], [5.614373, 8.419729, 19.48855], [1.133386, 5.832199, 20.377689], [3.373767, 7.126029, 21.345914], [5.614248, 8.419801, 22.229298], [7.854841, 4.538879, 0.478503], [10.095322, 5.832651, 1.361887], [12.335704, 7.126481, 2.330112], [7.854716, 4.538952, 3.219251], [10.095235, 5.832702, 3.982324], [12.335986, 7.126318, 5.227451], [3.373528, 7.126167, 16.236951], [10.095204, 8.420034, 15.473301], [10.09529, 5.83267, 14.583852], [3.373292, 7.126303, 13.614098], [10.09542, 8.419909, 12.741907], [10.095564, 5.832512, 11.819066], [3.373525, 7.126169, 10.888735], [7.855029, 4.538771, 9.965894], [10.095797, 5.832377, 9.093703], [3.373799, 7.12601, 8.123949], [7.855245, 4.538646, 7.2345], [10.095561, 5.832514, 6.47085]]}, "relaxed_by_dft_angstrom": {"symbols": ["W", "W", "W", "W", "W", "W", "W", "W", "W", "W", "W", "W", "W", "W", "W", "W", "W", "W", "W", "W", "W", "W", "W", "W", "W", "W", "W", "W", "W", "W", "W", "W", "W", "W", "W", "W", "W", "W", "W", "W", "W", "W", "W", "W", "W", "W", "W", "W", "W", "W", "W", "W", "W", "W", "W", "W", "W", "W", "W", "W", "W", "W", "W", "W", "W", "W", "W", "W", "W", "W", "W", "W", "W", "W", "W", "W", "W", "W", "W", "W", "W", "W", "W", "W", "W", "W", "W", "W", "W", "W", "W", "W", "W", "W", "W", "W"], "cell": [[8.96272, 0.0, 0.0], [4.48136, 7.761943, 0.0], [-2.24068, 1.293657, 22.683283]], "positions": [[3.37345, 1.951583, 17.48807], [5.614173, 3.245215, 18.728719], [7.8549, 4.538845, 19.471028], [3.373553, 1.951524, 20.388191], [5.614162, 3.245222, 21.335154], [7.854886, 4.538853, 22.244527], [1.132843, 0.657884, 0.463274], [3.373567, 1.951516, 1.372647], [5.614177, 3.245213, 2.31961], [1.132829, 0.657892, 3.236773], [3.373556, 1.951522, 3.979082], [5.61428, 3.245154, 5.219731], [5.614155, 3.245226, 16.237531], [3.373458, 4.538893, 15.479676], [3.373469, 1.951572, 14.577424], [5.614112, 3.245251, 13.626086], [3.373487, 4.538876, 12.730171], [3.373558, 1.951521, 11.828872], [5.614171, 3.245217, 10.878929], [1.132883, 0.657861, 9.97763], [3.373617, 1.951486, 9.081715], [5.614261, 3.245165, 8.130377], [1.132911, 0.657844, 7.228125], [3.373575, 1.951511, 6.47027], [5.61413, 5.832555, 17.48807], [7.854853, 7.126187, 18.728719], [10.09558, 8.419817, 19.471028], [5.614233, 5.832495, 20.388191], [7.854842, 7.126193, 21.335154], [10.095566, 8.419825, 22.244527], [3.373523, 4.538855, 0.463274], [5.614247, 5.832487, 1.372647], [7.854857, 7.126185, 2.31961], [3.373509, 4.538863, 3.236773], [5.614236, 5.832494, 3.979082], [7.85496, 7.126125, 5.219731], [7.854835, 7.126198, 16.237531], [5.614138, 8.419864, 15.479676], [5.614149, 5.832544, 14.577424], [7.854792, 7.126222, 13.626086], [5.614167, 8.419848, 12.730171], [5.614238, 5.832492, 11.828872], [7.854851, 7.126188, 10.878929], [3.373563, 4.538832, 9.97763], [5.614297, 5.832458, 9.081715], [7.854941, 7.126136, 8.130377], [3.373591, 4.538816, 7.228125], [5.614255, 5.832483, 6.47027], [-1.10791, 1.951583, 17.48807], [1.132813, 3.245215, 18.728719], [3.37354, 4.538845, 19.471028], [-1.107807, 1.951524, 20.388191], [1.132802, 3.245222, 21.335154], [3.373526, 4.538853, 22.244527], [5.614203, 0.657884, 0.463274], [7.854927, 1.951516, 1.372647], [10.095537, 3.245213, 2.31961], [5.614189, 0.657892, 3.236773], [7.854916, 1.951522, 3.979082], [10.09564, 3.245154, 5.219731], [1.132795, 3.245226, 16.237531], [7.854818, 4.538893, 15.479676], [7.854829, 1.951572, 14.577424], [1.132752, 3.245251, 13.626086], [7.854847, 4.538876, 12.730171], [7.854918, 1.951521, 11.828872], [1.132811, 3.245217, 10.878929], [5.614243, 0.657861, 9.97763], [7.854977, 1.951486, 9.081715], [1.132901, 3.245165, 8.130377], [5.614271, 0.657844, 7.228125], [7.854935, 1.951511, 6.47027], [1.13277, 5.832555, 17.48807], [3.373493, 7.126187, 18.728719], [5.61422, 8.419817, 19.471028], [1.132873, 5.832495, 20.388191], [3.373482, 7.126193, 21.335154], [5.614206, 8.419825, 22.244527], [7.854883, 4.538855, 0.463274], [10.095607, 5.832487, 1.372647], [12.336217, 7.126185, 2.31961], [7.854869, 4.538863, 3.236773], [10.095596, 5.832494, 3.979082], [12.33632, 7.126125, 5.219731], [3.373475, 7.126198, 16.237531], [10.095498, 8.419864, 15.479676], [10.095509, 5.832544, 14.577424], [3.373432, 7.126222, 13.626086], [10.095527, 8.419848, 12.730171], [10.095598, 5.832492, 11.828872], [3.373491, 7.126188, 10.878929], [7.854923, 4.538832, 9.97763], [10.095657, 5.832458, 9.081715], [3.373581, 7.126136, 8.130377], [7.854951, 4.538816, 7.228125], [10.095615, 5.832483, 6.47027]]}}, {"cell": "Σ3(111) tilt boundary with one Pb", "site": "in place of one W, 0.0 Å from site 3, 14 neighbours at 2.94–3.30 Å and the next at 4.48", "energy_from_the_grain_eV": -2.218, "k_mesh": [5, 5, 2], "energy_eV": -999640.3508496268, "stress_GPa": [[2.0176, 0.0011, -0.0026], [0.0011, 2.0188, 0.0015], [-0.0026, 0.0015, -0.6023]], "total_site_moment_bohr_magnetons": 0.0, "start_made_by": "relaxation in the learned potential PET-OMat", "start_angstrom": {"symbols": ["W", "W", "W", "W", "W", "W", "W", "W", "W", "W", "W", "W", "W", "W", "W", "W", "W", "W", "W", "W", "W", "W", "W", "W", "W", "W", "W", "W", "W", "W", "W", "W", "W", "W", "W", "W", "W", "W", "W", "W", "W", "W", "W", "W", "W", "W", "W", "W", "W", "W", "W", "W", "W", "W", "W", "W", "W", "W", "W", "Pb", "W", "W", "W", "W", "W", "W", "W", "W", "W", "W", "W", "W", "W", "W", "W", "W", "W", "W", "W", "W", "W", "W", "W", "W", "W", "W", "W", "W", "W", "W", "W", "W", "W", "W", "W", "W"], "cell": [[8.96272, 0.0, 0.0], [4.48136, 7.761943, 0.0], [-2.24068, 1.293657, 22.683283]], "positions": [[3.374895, 1.95519, 17.490696], [5.615752, 3.24828, 18.728767], [7.856531, 4.542345, 19.461741], [3.375567, 1.954803, 20.38144], [5.616196, 3.248675, 21.329061], [7.8568, 4.542189, 22.233898], [1.134771, 0.660075, 0.449151], [3.383191, 1.950401, 1.357019], [5.61618, 3.261078, 2.29343], [1.13481, 0.651458, 3.222663], [3.430191, 1.923265, 3.955652], [5.61572, 3.279174, 5.224578], [5.613888, 3.249952, 16.243059], [3.373452, 4.543596, 15.490313], [3.373866, 1.955784, 14.590607], [5.614247, 3.249567, 13.638532], [3.372573, 4.542486, 12.746226], [3.373803, 1.955822, 11.844719], [5.614465, 3.25337, 10.899224], [1.133005, 0.660702, 10.000555], [3.381656, 1.951286, 9.106242], [5.614158, 3.261534, 8.166611], [1.132464, 0.65244, 7.251727], [3.426778, 1.925236, 6.502615], [5.615313, 5.836314, 17.491354], [7.856834, 7.129949, 18.728767], [10.097438, 8.423185, 19.465648], [5.617588, 5.834999, 20.381365], [7.856715, 7.129367, 21.329061], [10.100828, 8.421228, 22.232678], [3.376436, 4.542752, 0.449151], [5.615967, 5.835936, 1.369182], [7.845965, 7.12318, 2.29343], [3.383918, 4.547027, 3.222663], [5.61629, 5.83575, 3.984165], [7.830065, 7.11453, 5.224578], [7.854456, 7.130728, 16.243059], [5.613909, 8.424181, 15.490313], [5.614276, 5.836912, 14.590211], [7.854969, 7.130609, 13.638532], [5.614431, 8.425497, 12.746226], [5.614634, 5.836705, 11.846194], [7.851783, 7.128519, 10.899224], [3.375009, 4.543968, 10.000555], [5.614492, 5.836787, 9.094603], [7.844561, 7.124704, 8.166611], [3.381893, 4.548567, 7.251727], [5.613748, 5.837217, 6.476192], [-1.106493, 1.954939, 17.491216], [1.135243, 3.248253, 18.728773], [3.375279, 4.54253, 19.465397], [-1.10579, 1.95624, 20.381333], [1.134292, 3.248804, 21.329028], [3.375607, 4.545876, 22.232482], [5.616206, 0.661169, 0.448466], [7.84861, 1.950283, 1.357296], [10.09786, 3.248313, 2.264998], [5.615744, 0.661436, 3.229955], [7.803192, 1.923408, 3.955512], [10.097661, 3.248429, 5.223291], [1.132585, 3.249789, 16.242873], [7.85439, 4.543581, 15.490357], [7.854667, 1.955771, 14.590638], [1.132921, 3.249595, 13.640234], [7.856425, 4.542407, 12.746363], [7.855274, 1.955723, 11.844947], [1.133042, 3.249525, 10.897783], [5.614444, 0.662186, 10.000543], [7.847043, 1.951157, 9.106324], [1.132828, 3.249649, 8.194617], [5.613618, 0.662662, 7.242509], [7.801507, 1.925809, 6.502872], [1.134418, 5.836312, 17.491216], [3.37554, 7.129447, 18.728681], [5.615745, 8.42313, 19.465397], [1.133644, 5.835053, 20.381333], [3.375336, 7.129564, 21.328413], [5.61301, 8.421174, 22.232482], [7.855636, 4.542862, 0.449453], [10.097363, 5.845237, 1.357296], [12.349066, 7.123208, 2.293689], [7.848652, 4.546894, 3.22301], [10.097927, 5.898008, 3.955512], [12.364249, 7.114442, 5.224365], [3.3733, 7.13074, 16.242976], [10.095288, 8.424427, 15.490175], [10.095638, 5.837247, 14.590638], [3.373588, 7.130574, 13.638533], [10.095782, 8.424142, 12.746048], [10.095984, 5.836746, 11.844947], [3.377278, 7.128443, 10.898966], [7.853724, 4.543966, 10.000482], [10.095821, 5.846155, 9.106324], [3.383723, 7.124722, 8.165939], [7.845955, 4.548451, 7.252651], [10.095006, 5.898266, 6.502872]]}, "relaxed_by_dft_angstrom": {"symbols": ["W", "W", "W", "W", "W", "W", "W", "W", "W", "W", "W", "W", "W", "W", "W", "W", "W", "W", "W", "W", "W", "W", "W", "W", "W", "W", "W", "W", "W", "W", "W", "W", "W", "W", "W", "W", "W", "W", "W", "W", "W", "W", "W", "W", "W", "W", "W", "W", "W", "W", "W", "W", "W", "W", "W", "W", "W", "W", "W", "Pb", "W", "W", "W", "W", "W", "W", "W", "W", "W", "W", "W", "W", "W", "W", "W", "W", "W", "W", "W", "W", "W", "W", "W", "W", "W", "W", "W", "W", "W", "W", "W", "W", "W", "W", "W", "W"], "cell": [[8.96272, 0.0, 0.0], [4.48136, 7.761943, 0.0], [-2.24068, 1.293657, 22.683283]], "positions": [[3.374289, 1.95554, 17.492474], [5.613801, 3.246796, 18.726329], [7.856479, 4.542375, 19.460968], [3.375528, 1.954825, 20.377237], [5.613389, 3.247216, 21.327602], [7.856768, 4.542209, 22.224245], [1.134711, 0.663772, 0.45443], [3.388071, 1.947583, 1.346533], [5.615918, 3.256904, 2.299398], [1.134639, 0.652953, 3.207805], [3.431065, 1.922761, 3.953579], [5.615327, 3.291724, 5.223699], [5.61588, 3.251017, 16.243521], [3.374123, 4.543845, 15.495051], [3.374405, 1.955473, 14.59611], [5.614244, 3.250801, 13.639028], [3.372168, 4.542052, 12.752702], [3.375113, 1.955065, 11.846684], [5.614356, 3.253204, 10.904714], [1.133065, 0.664537, 9.995537], [3.387584, 1.947865, 9.116811], [5.614496, 3.256771, 8.160254], [1.133291, 0.654401, 7.261383], [3.429414, 1.923714, 6.504932], [5.614576, 5.836739, 17.488757], [7.857145, 7.132381, 18.726329], [10.098202, 8.422745, 19.464895], [5.61837, 5.834548, 20.372712], [7.856575, 7.132528, 21.327602], [10.101483, 8.42085, 22.22593], [3.373205, 4.540956, 0.45443], [5.615958, 5.835941, 1.370522], [7.849449, 7.125494, 2.299398], [3.382538, 4.546428, 3.207805], [5.615795, 5.836035, 3.980985], [7.818999, 7.108596, 5.223699], [7.854529, 7.12847, 16.243521], [5.614028, 8.423475, 15.495051], [5.61377, 5.837204, 14.589466], [7.853897, 7.129995, 13.639028], [5.614604, 8.426064, 12.752702], [5.614419, 5.836829, 11.837429], [7.851873, 7.128697, 10.904714], [3.371719, 4.541999, 9.995537], [5.614342, 5.836874, 9.094214], [7.848854, 7.126792, 8.160254], [3.380609, 4.546871, 7.261383], [5.614727, 5.836652, 6.480224], [-1.106989, 1.954763, 17.492087], [1.136947, 3.24727, 18.725534], [3.375464, 4.54346, 19.464291], [-1.105944, 1.957368, 20.373178], [1.137262, 3.247088, 21.327362], [3.37541, 4.546931, 22.225793], [5.615903, 0.661344, 0.449717], [7.843971, 1.947517, 1.346301], [10.097349, 3.248609, 2.280621], [5.615808, 0.661399, 3.225322], [7.800631, 1.922663, 3.953325], [10.096363, 3.249178, 5.227727], [1.131535, 3.250395, 16.242493], [7.854745, 4.543376, 15.49291], [7.854274, 1.954864, 14.594343], [1.13318, 3.249445, 13.638838], [7.856586, 4.542314, 12.752028], [7.853636, 1.955154, 11.846415], [1.133044, 3.249524, 10.907504], [5.614453, 0.662181, 10.001906], [7.841457, 1.947698, 9.116691], [1.133261, 3.249398, 8.179966], [5.614742, 0.662014, 7.243762], [7.800024, 1.923746, 6.504753], [1.134323, 5.83683, 17.492087], [3.374945, 7.12979, 18.729758], [5.615032, 8.422506, 19.464291], [1.13259, 5.834622, 20.373178], [3.375339, 7.129563, 21.336502], [5.611999, 8.420817, 22.225793], [7.858676, 4.541107, 0.454657], [10.097439, 5.850637, 1.346301], [12.345318, 7.125372, 2.299303], [7.849247, 4.546551, 3.207313], [10.097293, 5.900597, 3.953325], [12.373835, 7.108907, 5.223647], [3.374252, 7.13019, 16.246585], [10.096136, 8.423938, 15.494321], [10.096227, 5.838041, 14.594343], [3.374765, 7.129894, 13.639249], [10.095516, 8.424295, 12.752294], [10.095656, 5.838448, 11.846415], [3.376854, 7.128688, 10.905092], [7.857257, 4.541926, 9.995277], [10.096024, 5.852723, 9.116691], [3.38008, 7.126825, 8.160124], [7.848553, 4.546951, 7.261446], [10.096051, 5.900582, 6.504753]]}}, {"cell": "Σ3(111) tilt boundary with one Pb", "site": "in place of one W, 0.4 Å from site 2, 3 neighbours at 2.74 Å and the next at 2.96", "energy_from_the_grain_eV": -1.625, "k_mesh": [5, 5, 2], "energy_eV": -999639.7622622898, "stress_GPa": [[1.9768, 0.0009, -0.0008], [0.0009, 1.9778, 0.0004], [-0.0008, 0.0004, -0.408]], "total_site_moment_bohr_magnetons": 0.0, "start_made_by": "relaxation in the learned potential PET-OMat", "start_angstrom": {"symbols": ["W", "W", "W", "W", "W", "W", "W", "W", "W", "Pb", "W", "W", "W", "W", "W", "W", "W", "W", "W", "W", "W", "W", "W", "W", "W", "W", "W", "W", "W", "W", "W", "W", "W", "W", "W", "W", "W", "W", "W", "W", "W", "W", "W", "W", "W", "W", "W", "W", "W", "W", "W", "W", "W", "W", "W", "W", "W", "W", "W", "W", "W", "W", "W", "W", "W", "W", "W", "W", "W", "W", "W", "W", "W", "W", "W", "W", "W", "W", "W", "W", "W", "W", "W", "W", "W", "W", "W", "W", "W", "W", "W", "W", "W", "W", "W", "W"], "cell": [[8.96272, 0.0, 0.0], [4.48136, 7.761943, 0.0], [-2.24068, 1.293657, 22.683283]], "positions": [[3.3749, 1.954437, 17.485535], [5.620412, 3.246054, 18.722702], [7.856021, 4.541318, 19.468323], [3.375018, 1.958386, 20.378396], [5.612788, 3.250457, 21.321766], [7.856408, 4.545219, 22.240003], [1.134565, 0.661331, 0.446314], [3.365287, 1.950151, 1.353817], [5.615876, 3.248673, 2.259905], [1.134434, 0.661407, 3.767507], [3.491694, 2.022151, 3.984446], [5.615355, 3.248974, 5.195797], [5.613915, 3.249806, 16.235187], [3.373958, 4.543046, 15.480947], [3.374311, 1.955267, 14.58062], [5.614832, 3.249277, 13.627743], [3.374414, 4.542783, 12.734506], [3.374625, 1.955496, 11.835371], [5.61496, 3.249202, 10.882872], [1.133537, 0.661924, 9.993485], [3.374605, 1.955824, 9.093383], [5.614833, 3.249277, 8.118312], [1.132768, 0.662367, 7.267069], [3.35792, 1.946684, 6.487918], [5.616229, 5.836534, 17.485535], [7.856156, 7.129877, 18.727035], [10.097846, 8.424271, 19.468323], [5.61287, 5.834458, 20.378396], [7.855918, 7.130013, 21.329203], [10.094659, 8.421986, 22.240003], [3.373705, 4.543192, 0.43592], [5.615136, 5.847003, 1.353817], [7.874419, 7.119333, 2.305044], [3.374973, 4.542459, 3.212409], [5.615985, 5.701531, 3.984446], [7.911091, 7.09816, 5.24304], [7.855235, 7.130408, 16.238416], [5.614397, 8.424156, 15.482222], [5.615216, 5.836629, 14.58062], [7.855815, 7.130073, 13.629826], [5.615007, 8.423805, 12.736994], [5.615176, 5.836244, 11.835371], [7.856778, 7.129517, 10.885984], [3.376772, 4.541421, 9.984832], [5.61488, 5.836096, 9.093383], [7.859054, 7.128203, 8.14448], [3.377973, 4.540727, 7.238965], [5.614454, 5.855116, 6.487918], [-1.106449, 1.955181, 17.488087], [1.129336, 3.246006, 18.723017], [3.374659, 4.54264, 19.454564], [-1.10641, 1.95516, 20.400339], [1.136405, 3.250415, 21.321909], [3.374999, 4.542444, 22.237079], [5.615632, 0.660302, 0.435829], [7.865814, 1.949672, 1.353379], [10.096921, 3.269418, 2.306213], [5.615372, 0.661561, 3.212038], [7.740494, 2.022025, 3.98229], [10.09697, 3.312743, 5.244438], [1.133654, 3.249976, 16.235553], [7.855081, 4.542951, 15.481678], [7.855454, 1.955652, 14.580231], [1.13344, 3.249639, 13.628984], [7.855586, 4.542769, 12.734706], [7.855573, 1.955585, 11.835379], [1.133661, 3.250499, 10.88583], [5.615002, 0.664802, 9.985005], [7.855032, 1.955895, 9.093192], [1.133209, 3.253705, 8.144387], [5.614456, 0.667565, 7.238961], [7.871309, 1.946499, 6.486608], [1.133516, 5.836566, 17.485483], [3.374916, 7.135465, 18.723017], [5.614202, 8.424268, 19.468614], [1.137002, 5.834553, 20.378365], [3.374633, 7.127138, 21.321909], [5.617831, 8.422174, 22.240451], [7.85735, 4.543071, 0.435829], [10.096996, 5.836127, 1.36974], [12.319793, 7.119547, 2.306213], [7.856129, 4.542666, 3.212038], [10.096694, 5.836302, 3.986497], [12.282297, 7.097841, 5.244438], [3.373637, 7.129741, 16.235553], [10.095961, 8.42427, 15.481678], [10.095919, 5.836749, 14.580653], [3.373823, 7.130095, 13.628984], [10.096372, 8.423924, 12.734706], [10.09638, 5.836482, 11.834865], [3.373188, 7.129473, 10.88583], [7.853138, 4.541367, 9.985005], [10.096113, 5.836637, 9.089781], [3.370186, 7.128262, 8.144387], [7.850471, 4.540457, 7.238961], [10.095347, 5.837079, 6.476428]]}, "relaxed_by_dft_angstrom": {"symbols": ["W", "W", "W", "W", "W", "W", "W", "W", "W", "Pb", "W", "W", "W", "W", "W", "W", "W", "W", "W", "W", "W", "W", "W", "W", "W", "W", "W", "W", "W", "W", "W", "W", "W", "W", "W", "W", "W", "W", "W", "W", "W", "W", "W", "W", "W", "W", "W", "W", "W", "W", "W", "W", "W", "W", "W", "W", "W", "W", "W", "W", "W", "W", "W", "W", "W", "W", "W", "W", "W", "W", "W", "W", "W", "W", "W", "W", "W", "W", "W", "W", "W", "W", "W", "W", "W", "W", "W", "W", "W", "W", "W", "W", "W", "W", "W", "W"], "cell": [[8.96272, 0.0, 0.0], [4.48136, 7.761943, 0.0], [-2.24068, 1.293657, 22.683283]], "positions": [[3.374765, 1.953332, 17.486289], [5.626058, 3.242795, 18.716416], [7.856489, 4.543949, 19.475575], [3.374964, 1.96021, 20.370475], [5.611508, 3.251196, 21.324492], [7.856203, 4.546089, 22.228487], [1.134106, 0.661596, 0.441269], [3.359499, 1.946347, 1.356264], [5.615632, 3.248815, 2.263838], [1.134293, 0.661488, 3.690852], [3.493272, 2.023846, 3.990646], [5.615253, 3.249033, 5.169515], [5.61013, 3.251991, 16.232169], [3.374611, 4.542669, 15.479069], [3.374154, 1.954292, 14.583555], [5.614656, 3.249378, 13.624164], [3.374452, 4.542761, 12.738612], [3.373056, 1.954488, 11.835515], [5.614667, 3.249372, 10.888158], [1.133423, 0.661991, 9.987621], [3.376558, 1.956744, 9.099275], [5.614738, 3.249331, 8.107044], [1.133212, 0.662112, 7.28584], [3.345561, 1.938802, 6.488752], [5.617119, 5.837204, 17.486289], [7.855851, 7.130052, 18.722402], [10.095801, 8.422552, 19.475575], [5.611262, 5.833592, 20.370475], [7.856085, 7.129917, 21.331372], [10.093805, 8.421729, 22.228487], [3.376769, 4.541423, 0.441214], [5.615536, 5.853917, 1.356264], [7.881384, 7.115311, 2.306256], [3.371378, 4.544535, 3.195784], [5.615306, 5.699317, 3.990646], [7.90378, 7.10238, 5.252082], [7.856366, 7.129755, 16.23532], [5.613199, 8.424848, 15.484667], [5.615983, 5.837253, 14.583555], [7.8561, 7.129908, 13.631324], [5.614084, 8.424337, 12.74238], [5.615263, 5.838106, 11.835515], [7.857494, 7.129104, 10.893017], [3.380551, 4.539239, 9.984118], [5.615062, 5.833945, 9.099275], [7.860345, 7.127458, 8.154109], [3.378105, 4.540651, 7.242927], [5.615101, 5.86976, 6.488752], [-1.107229, 1.955632, 17.501985], [1.123463, 3.242098, 18.717307], [3.374446, 4.542764, 19.452216], [-1.106523, 1.955224, 20.395054], [1.138115, 3.251022, 21.324691], [3.374841, 4.542536, 22.23327], [5.615628, 0.663753, 0.441245], [7.871535, 1.946368, 1.35594], [10.096838, 3.277861, 2.306064], [5.615472, 0.657555, 3.195788], [7.737853, 2.02355, 3.990438], [10.096548, 3.304367, 5.25128], [1.138344, 3.253197, 16.233111], [7.855041, 4.540942, 15.483591], [7.855465, 1.955647, 14.587596], [1.133471, 3.250126, 13.628136], [7.855034, 4.541835, 12.739521], [7.856523, 1.955036, 11.83571], [1.133588, 3.251709, 10.892915], [5.614877, 0.669374, 9.984203], [7.853301, 1.956896, 9.09978], [1.133629, 3.255003, 8.153726], [5.615067, 0.666599, 7.243437], [7.884165, 1.939077, 6.488154], [1.131984, 5.83745, 17.48351], [3.375364, 7.142505, 18.717307], [5.61664, 8.422861, 19.475935], [1.138511, 5.833682, 20.370143], [3.374962, 7.125354, 21.324691], [5.618608, 8.421725, 22.228932], [7.854359, 4.541349, 0.441245], [10.096904, 5.83618, 1.356612], [12.31244, 7.115396, 2.306064], [7.859649, 4.544583, 3.195788], [10.097005, 5.836121, 4.002429], [12.28934, 7.102395, 5.25128], [3.373193, 7.124068, 16.233111], [10.097682, 8.425309, 15.483591], [10.094877, 5.83735, 14.580422], [3.373416, 7.129825, 13.628136], [10.096905, 8.424868, 12.739521], [10.095811, 5.836811, 11.833255], [3.372104, 7.128931, 10.892915], [7.849116, 4.539189, 9.984203], [10.096083, 5.836654, 9.098104], [3.369271, 7.127249, 8.153726], [7.851614, 4.540412, 7.243437], [10.095955, 5.836728, 6.488017]]}}, {"cell": "clean Σ5(310) tilt boundary", "k_mesh": [4, 3, 2], "energy_eV": -1122879.6833611936, "stress_GPa": [[5.3505, -0.0, -0.0], [-0.0, 3.3657, -0.0], [-0.0, -0.0, 0.2856]], "total_site_moment_bohr_magnetons": 0.0, "start_made_by": "relaxation in the learned potential PET-OMat", "start_angstrom": {"symbols": ["W", "W", "W", "W", "W", "W", "W", "W", "W", "W", "W", "W", "W", "W", "W", "W", "W", "W", "W", "W", "W", "W", "W", "W", "W", "W", "W", "W", "W", "W", "W", "W", "W", "W", "W", "W", "W", "W", "W", "W", "W", "W", "W", "W", "W", "W", "W", "W", "W", "W", "W", "W", "W", "W", "W", "W", "W", "W", "W", "W", "W", "W", "W", "W", "W", "W", "W", "W", "W", "W", "W", "W", "W", "W", "W", "W", "W", "W", "W", "W", "W", "W", "W", "W", "W", "W", "W", "W", "W", "W", "W", "W", "W", "W", "W", "W", "W", "W", "W", "W", "W", "W", "W", "W", "W", "W", "W", "W"], "cell": [[9.5064, 0.0, 0.0], [0.0, 10.020625, -0.0], [0.0, 0.0, 18.675206]], "positions": [[2.373036, 4.049415, 14.532093], [3.667235, 2.016267, 15.774028], [3.725442, 5.015273, 16.673245], [2.123932, 3.023642, 17.701114], [0.545757, 0.999343, 0.038928], [3.714557, 4.023416, 1.012449], [2.123932, 1.999118, 2.02547], [2.141042, 5.017799, 3.053339], [3.667235, 3.006492, 3.952556], [1.078836, 2.016267, 13.290159], [2.605029, 0.00496, 12.390942], [2.622139, 3.023642, 11.363073], [1.031514, 0.999343, 10.350052], [8.953514, 9.033728, 9.376531], [2.622139, 1.999118, 8.363511], [1.020629, 0.007487, 7.335642], [1.078836, 3.006492, 6.436425], [2.373036, 0.973344, 5.19449], [3.957436, 9.059728, 14.532093], [5.251635, 7.02658, 15.774028], [5.309842, 0.00496, 16.673245], [3.708332, 8.033954, 17.701114], [2.130157, 6.009656, 0.038928], [5.298957, 9.033728, 1.012449], [3.708332, 7.00943, 2.02547], [3.725442, 0.007487, 3.053339], [5.251635, 8.016805, 3.952556], [2.663236, 7.02658, 13.290159], [4.189429, 5.015273, 12.390942], [4.206539, 8.033954, 11.363073], [2.615914, 6.009656, 10.350052], [1.031514, 4.023416, 9.376531], [4.206539, 7.00943, 8.363511], [2.605029, 5.017799, 7.335642], [2.663236, 8.016805, 6.436425], [3.957436, 5.983657, 5.19449], [5.541836, 4.049415, 14.532093], [6.836035, 2.016267, 15.774028], [6.894242, 5.015273, 16.673245], [5.292732, 3.023642, 17.701114], [3.714557, 0.999343, 0.038928], [6.883357, 4.023416, 1.012449], [5.292732, 1.999118, 2.02547], [5.309842, 5.017799, 3.053339], [6.836035, 3.006492, 3.952556], [4.247636, 2.016267, 13.290159], [5.773829, 0.00496, 12.390942], [5.790939, 3.023642, 11.363073], [4.200314, 0.999343, 10.350052], [2.615914, 9.033728, 9.376531], [5.790939, 1.999118, 8.363511], [4.189429, 0.007487, 7.335642], [4.247636, 3.006492, 6.436425], [5.541836, 0.973344, 5.19449], [7.126236, 9.059728, 14.532093], [8.420435, 7.02658, 15.774028], [8.478642, 0.00496, 16.673245], [6.877132, 8.033954, 17.701114], [5.298957, 6.009656, 0.038928], [8.467757, 9.033728, 1.012449], [6.877132, 7.00943, 2.02547], [6.894242, 0.007487, 3.053339], [8.420435, 8.016805, 3.952556], [5.832036, 7.02658, 13.290159], [7.358229, 5.015273, 12.390942], [7.375339, 8.033954, 11.363073], [5.784714, 6.009656, 10.350052], [4.200314, 4.023416, 9.376531], [7.375339, 7.00943, 8.363511], [5.773829, 5.017799, 7.335642], [5.832036, 8.016805, 6.436425], [7.126236, 5.983657, 5.19449], [8.710636, 4.049415, 14.532093], [0.498435, 2.016267, 15.774028], [0.556642, 5.015273, 16.673245], [8.461532, 3.023642, 17.701114], [6.883357, 0.999343, 0.038928], [0.545757, 4.023416, 1.012449], [8.461532, 1.999118, 2.02547], [8.478642, 5.017799, 3.053339], [0.498435, 3.006492, 3.952556], [7.416436, 2.016267, 13.290159], [8.942629, 0.00496, 12.390942], [8.959739, 3.023642, 11.363073], [7.369114, 0.999343, 10.350052], [5.784714, 9.033728, 9.376531], [8.959739, 1.999118, 8.363511], [7.358229, 0.007487, 7.335642], [7.416436, 3.006492, 6.436425], [8.710636, 0.973344, 5.19449], [0.788636, 9.059728, 14.532093], [2.082835, 7.02658, 15.774028], [2.141042, 0.00496, 16.673245], [0.539532, 8.033954, 17.701114], [8.467757, 6.009656, 0.038928], [2.130157, 9.033728, 1.012449], [0.539532, 7.00943, 2.02547], [0.556642, 0.007487, 3.053339], [2.082835, 8.016805, 3.952556], [9.000836, 7.02658, 13.290159], [1.020629, 5.015273, 12.390942], [1.037739, 8.033954, 11.363073], [8.953514, 6.009656, 10.350052], [7.369114, 4.023416, 9.376531], [1.037739, 7.00943, 8.363511], [8.942629, 5.017799, 7.335642], [9.000836, 8.016805, 6.436425], [0.788636, 5.983657, 5.19449]]}, "relaxed_by_dft_angstrom": {"symbols": ["W", "W", "W", "W", "W", "W", "W", "W", "W", "W", "W", "W", "W", "W", "W", "W", "W", "W", "W", "W", "W", "W", "W", "W", "W", "W", "W", "W", "W", "W", "W", "W", "W", "W", "W", "W", "W", "W", "W", "W", "W", "W", "W", "W", "W", "W", "W", "W", "W", "W", "W", "W", "W", "W", "W", "W", "W", "W", "W", "W", "W", "W", "W", "W", "W", "W", "W", "W", "W", "W", "W", "W", "W", "W", "W", "W", "W", "W", "W", "W", "W", "W", "W", "W", "W", "W", "W", "W", "W", "W", "W", "W", "W", "W", "W", "W", "W", "W", "W", "W", "W", "W", "W", "W", "W", "W", "W", "W"], "cell": [[9.5064, 0.0, 0.0], [0.0, 10.020625, 0.0], [0.0, 0.0, 18.675206]], "positions": [[2.373036, 4.037517, 14.532093], [3.594431, 2.003115, 15.765223], [3.662428, 5.007804, 16.67887], [2.076861, 3.022158, 17.704202], [0.490946, 1.002311, 0.036377], [3.659746, 4.020448, 1.015001], [2.076861, 2.000601, 2.022382], [2.078028, 5.025268, 3.047714], [3.594431, 3.019645, 3.961361], [1.15164, 2.003115, 13.298964], [2.668043, -0.002508, 12.385317], [2.66921, 3.022158, 11.359985], [1.086325, 1.002311, 10.352604], [9.008325, 9.030761, 9.37398], [2.66921, 2.000601, 8.366599], [1.083643, 0.014955, 7.341267], [1.15164, 3.019645, 6.42762], [2.373036, 0.985242, 5.19449], [3.957436, 9.047829, 14.532093], [5.178831, 7.013427, 15.765223], [5.246828, -0.002508, 16.67887], [3.661261, 8.032471, 17.704202], [2.075346, 6.012623, 0.036377], [5.244146, 9.030761, 1.015001], [3.661261, 7.010914, 2.022382], [3.662428, 0.014955, 3.047714], [5.178831, 8.029957, 3.961361], [2.73604, 7.013427, 13.298964], [4.252443, 5.007804, 12.385317], [4.25361, 8.032471, 11.359985], [2.670725, 6.012623, 10.352604], [1.086325, 4.020448, 9.37398], [4.25361, 7.010914, 8.366599], [2.668043, 5.025268, 7.341267], [2.73604, 8.029957, 6.42762], [3.957436, 5.995555, 5.19449], [5.541836, 4.037517, 14.532093], [6.763231, 2.003115, 15.765223], [6.831228, 5.007804, 16.67887], [5.245661, 3.022158, 17.704202], [3.659746, 1.002311, 0.036377], [6.828546, 4.020448, 1.015001], [5.245661, 2.000601, 2.022382], [5.246828, 5.025268, 3.047714], [6.763231, 3.019645, 3.961361], [4.32044, 2.003115, 13.298964], [5.836843, -0.002508, 12.385317], [5.83801, 3.022158, 11.359985], [4.255125, 1.002311, 10.352604], [2.670725, 9.030761, 9.37398], [5.83801, 2.000601, 8.366599], [4.252443, 0.014955, 7.341267], [4.32044, 3.019645, 6.42762], [5.541836, 0.985242, 5.19449], [7.126236, 9.047829, 14.532093], [8.347631, 7.013427, 15.765223], [8.415628, -0.002508, 16.67887], [6.830061, 8.032471, 17.704202], [5.244146, 6.012623, 0.036377], [8.412946, 9.030761, 1.015001], [6.830061, 7.010914, 2.022382], [6.831228, 0.014955, 3.047714], [8.347631, 8.029957, 3.961361], [5.90484, 7.013427, 13.298964], [7.421243, 5.007804, 12.385317], [7.42241, 8.032471, 11.359985], [5.839525, 6.012623, 10.352604], [4.255125, 4.020448, 9.37398], [7.42241, 7.010914, 8.366599], [5.836843, 5.025268, 7.341267], [5.90484, 8.029957, 6.42762], [7.126236, 5.995555, 5.19449], [8.710636, 4.037517, 14.532093], [0.425631, 2.003115, 15.765223], [0.493628, 5.007804, 16.67887], [8.414461, 3.022158, 17.704202], [6.828546, 1.002311, 0.036377], [0.490946, 4.020448, 1.015001], [8.414461, 2.000601, 2.022382], [8.415628, 5.025268, 3.047714], [0.425631, 3.019645, 3.961361], [7.48924, 2.003115, 13.298964], [9.005643, -0.002508, 12.385317], [9.00681, 3.022158, 11.359985], [7.423925, 1.002311, 10.352604], [5.839525, 9.030761, 9.37398], [9.00681, 2.000601, 8.366599], [7.421243, 0.014955, 7.341267], [7.48924, 3.019645, 6.42762], [8.710636, 0.985242, 5.19449], [0.788636, 9.047829, 14.532093], [2.010031, 7.013427, 15.765223], [2.078028, -0.002508, 16.67887], [0.492461, 8.032471, 17.704202], [8.412946, 6.012623, 0.036377], [2.075346, 9.030761, 1.015001], [0.492461, 7.010914, 2.022382], [0.493628, 0.014955, 3.047714], [2.010031, 8.029957, 3.961361], [9.07364, 7.013427, 13.298964], [1.083643, 5.007804, 12.385317], [1.08481, 8.032471, 11.359985], [9.008325, 6.012623, 10.352604], [7.423925, 4.020448, 9.37398], [1.08481, 7.010914, 8.366599], [9.005643, 5.025268, 7.341267], [9.07364, 8.029957, 6.42762], [0.788636, 5.995555, 5.19449]]}}, {"cell": "Σ5(310) tilt boundary with one Pb", "site": "in place of one W, 0.2 Å from site 2, 14 neighbours at 2.74–3.45 Å and the next at 4.14", "energy_from_the_grain_eV": -1.561, "k_mesh": [4, 3, 2], "energy_eV": -1124401.3363611388, "stress_GPa": [[4.5226, 0.0, 0.0021], [0.0, 2.6004, 0.0], [0.0021, 0.0, -1.1916]], "total_site_moment_bohr_magnetons": 0.0, "start_made_by": "relaxation in the learned potential PET-OMat", "start_angstrom": {"symbols": ["W", "W", "W", "W", "W", "W", "W", "W", "W", "W", "W", "W", "W", "W", "W", "W", "W", "W", "W", "W", "W", "W", "W", "W", "W", "W", "W", "W", "W", "W", "W", "W", "W", "W", "W", "W", "W", "W", "W", "W", "W", "W", "W", "W", "W", "W", "W", "W", "W", "W", "W", "W", "W", "W", "W", "W", "W", "W", "W", "W", "W", "W", "W", "W", "W", "W", "W", "W", "W", "W", "W", "Pb", "W", "W", "W", "W", "W", "W", "W", "W", "W", "W", "W", "W", "W", "W", "W", "W", "W", "W", "W", "W", "W", "W", "W", "W", "W", "W", "W", "W", "W", "W", "W", "W", "W", "W", "W", "W"], "cell": [[9.5064, 0.0, 0.0], [0.0, 10.020625, 0.0], [0.0, 0.0, 18.675206]], "positions": [[2.374177, 4.039206, 14.537868], [3.594336, 2.003905, 15.76811], [3.661092, 5.010213, 16.674659], [2.076771, 3.022217, 17.69522], [0.491997, 1.005729, 0.03892], [3.654482, 4.019586, 1.006989], [2.075887, 2.011493, 2.02407], [2.070524, 5.032554, 3.043669], [3.595802, 3.027729, 3.96734], [1.154018, 2.003905, 13.307628], [2.669975, 0.000296, 12.393829], [2.671582, 3.022217, 11.380517], [1.091441, 1.006, 10.363733], [9.015051, 9.038558, 9.395744], [2.672466, 2.011493, 8.376461], [1.084957, 0.016702, 7.3467], [1.152552, 3.027729, 6.433192], [2.374177, 0.99715, 5.200265], [3.957661, 9.055265, 14.536765], [5.174971, 7.018901, 15.764598], [5.246366, 0.001151, 16.67874], [3.65793, 8.039321, 17.700045], [2.073076, 6.017415, 0.032668], [5.239702, 9.038558, 1.004788], [3.653278, 7.01879, 2.009545], [3.663397, 0.016702, 3.053831], [5.156102, 8.048778, 3.953669], [2.740096, 7.018575, 13.308465], [4.252837, 5.010356, 12.401813], [4.257216, 8.038356, 11.372515], [2.675277, 6.017415, 10.367864], [1.093871, 4.019586, 9.393543], [4.256936, 7.020302, 8.386514], [2.67783, 5.032554, 7.356862], [2.734947, 8.032327, 6.43588], [3.938121, 6.011904, 5.185428], [5.541902, 4.035662, 14.536519], [6.763778, 2.003199, 15.767759], [6.831798, 5.011703, 16.669186], [5.243539, 3.023545, 17.7006], [3.656912, 1.006, 0.036799], [6.826824, 4.021504, 0.98905], [5.246015, 1.993652, 2.019062], [5.199902, 5.01682, 2.970983], [6.75789, 3.002999, 3.943542], [4.321422, 2.003219, 13.306192], [5.837743, 0.001078, 12.395245], [5.840712, 3.023552, 11.374466], [4.256356, 1.005729, 10.361612], [2.674344, 9.036561, 9.382655], [5.841303, 1.993142, 8.381197], [4.252197, 0.022519, 7.343502], [4.328209, 3.036211, 6.439642], [5.538634, 0.996587, 5.19762], [7.127377, 9.056111, 14.537868], [8.346271, 7.019826, 15.764119], [8.417011, 0.001078, 16.680492], [6.828407, 8.037533, 17.701795], [5.237833, 6.018649, 0.011196], [8.414025, 9.035692, 1.008918], [6.814886, 7.027388, 1.988361], [6.833336, 0.014061, 3.049082], [8.370428, 8.056186, 3.934332], [5.908483, 7.019826, 13.311619], [7.422956, 5.011703, 12.40655], [7.426346, 8.037533, 11.373941], [5.841227, 6.019629, 10.390901], [4.249449, 4.017819, 9.402374], [7.439867, 7.027388, 8.41217], [5.825314, 5.01714, 7.466766], [5.884326, 8.056186, 6.4662], [7.127377, 5.808379, 5.200265], [8.712852, 4.035662, 14.539217], [0.426932, 2.003219, 15.769546], [0.495517, 5.010356, 16.673924], [8.414041, 3.023552, 17.701271], [6.828517, 1.003506, 0.033888], [0.498904, 4.017819, 0.998158], [8.41345, 1.993142, 2.019333], [8.42944, 5.01714, 2.933765], [0.420145, 3.036211, 3.96089], [7.490977, 2.003199, 13.307979], [9.008388, 0.001151, 12.396997], [9.011214, 3.023545, 11.375137], [7.426236, 1.003506, 10.366644], [5.840728, 9.035692, 9.391614], [9.008738, 1.993652, 8.381469], [7.421418, 0.014061, 7.351449], [7.496864, 3.002999, 6.45699], [8.71612, 0.996587, 5.202911], [0.790693, 9.055265, 14.538972], [2.008258, 7.018575, 15.767273], [2.078379, 0.000296, 16.681908], [0.491138, 8.038356, 17.703222], [8.413526, 6.019629, 0.009631], [2.074009, 9.036561, 1.017877], [0.491418, 7.020302, 2.014017], [0.496158, 0.022519, 3.057029], [2.013407, 8.032327, 3.964652], [9.079783, 7.018901, 13.31114], [1.087262, 5.010213, 12.401078], [1.090423, 8.039321, 11.375692], [9.01692, 6.018649, 10.389336], [7.427929, 4.021504, 9.411482], [1.095075, 7.01879, 8.390986], [9.054853, 5.01682, 7.429548], [9.098653, 8.048778, 6.446863], [0.810233, 6.011904, 5.215103]]}, "relaxed_by_dft_angstrom": {"symbols": ["W", "W", "W", "W", "W", "W", "W", "W", "W", "W", "W", "W", "W", "W", "W", "W", "W", "W", "W", "W", "W", "W", "W", "W", "W", "W", "W", "W", "W", "W", "W", "W", "W", "W", "W", "W", "W", "W", "W", "W", "W", "W", "W", "W", "W", "W", "W", "W", "W", "W", "W", "W", "W", "W", "W", "W", "W", "W", "W", "W", "W", "W", "W", "W", "W", "W", "W", "W", "W", "W", "W", "Pb", "W", "W", "W", "W", "W", "W", "W", "W", "W", "W", "W", "W", "W", "W", "W", "W", "W", "W", "W", "W", "W", "W", "W", "W", "W", "W", "W", "W", "W", "W", "W", "W", "W", "W", "W", "W"], "cell": [[9.5064, 0.0, 0.0], [0.0, 10.020625, 0.0], [0.0, 0.0, 18.675206]], "positions": [[2.374177, 4.043304, 14.537869], [3.589374, 2.002543, 15.766719], [3.657943, 5.008321, 16.67705], [2.071723, 3.02171, 17.696525], [0.488164, 1.004302, 0.037882], [3.654262, 4.023035, 1.011159], [2.071507, 2.01183, 2.025933], [2.075983, 5.035572, 3.051828], [3.601994, 3.024777, 3.9731], [1.158979, 2.002543, 13.309019], [2.675926, -0.001027, 12.393412], [2.676631, 3.02171, 11.379213], [1.094398, 1.006941, 10.361637], [9.018362, 9.041682, 9.394966], [2.676847, 2.01183, 8.374598], [1.082777, 0.015655, 7.347744], [1.14636, 3.024777, 6.427431], [2.374177, 0.990587, 5.200266], [3.95846, 9.0538, 14.535895], [5.170045, 7.018504, 15.764747], [5.241469, -0.000838, 16.681154], [3.653308, 8.037722, 17.699594], [2.069572, 6.016516, 0.029769], [5.236391, 9.041682, 1.005565], [3.645521, 7.023067, 2.007003], [3.665576, 0.015655, 3.052788], [5.147147, 8.047979, 3.956233], [2.744581, 7.018418, 13.309254], [4.25588, 5.010157, 12.402931], [4.261728, 8.037115, 11.373608], [2.678782, 6.016516, 10.370762], [1.094092, 4.023035, 9.389372], [4.261941, 7.016262, 8.383414], [2.67237, 5.035572, 7.348704], [2.742159, 8.037871, 6.436812], [3.927999, 6.010754, 5.185844], [5.542736, 4.03567, 14.534957], [6.756857, 2.001563, 15.76632], [6.828203, 5.010849, 16.667591], [5.239214, 3.022332, 17.699767], [3.653956, 1.006941, 0.038894], [6.826527, 4.019612, 0.985919], [5.243999, 1.997726, 2.021431], [5.211498, 5.027688, 2.982343], [6.762727, 3.000042, 3.945591], [4.326044, 2.003329, 13.307463], [5.842188, 0.000422, 12.394235], [5.84585, 3.023391, 11.37941], [4.26019, 1.004302, 10.362649], [2.678314, 9.035673, 9.383085], [5.842854, 1.998424, 8.383171], [4.25663, 0.022072, 7.347135], [4.324436, 3.035877, 6.444389], [5.533488, 0.999199, 5.193716], [7.127377, 9.054322, 14.537869], [8.339937, 7.02155, 15.763146], [8.412566, 0.000422, 16.681503], [6.823965, 8.037087, 17.701545], [5.235109, 6.018522, 0.013194], [8.41108, 9.036656, 1.010229], [6.805118, 7.027716, 1.991645], [6.835145, 0.015331, 3.054525], [8.365339, 8.048273, 3.934054], [5.914817, 7.02155, 13.312591], [7.426551, 5.010849, 12.408146], [7.430788, 8.037087, 11.374193], [5.845097, 6.019167, 10.39205], [4.249729, 4.016908, 9.406833], [7.449635, 7.027716, 8.408886], [5.826974, 5.014026, 7.472352], [5.889415, 8.048273, 6.466478], [7.127377, 5.811634, 5.200266], [8.712018, 4.03567, 14.540781], [0.42231, 2.003329, 15.768274], [0.492473, 5.010157, 16.672806], [8.408904, 3.023391, 17.696328], [6.824563, 1.004529, 0.03537], [0.498625, 4.016908, 0.993698], [8.4119, 1.998424, 2.01736], [8.427779, 5.014026, 2.92818], [0.423918, 3.035877, 3.956143], [7.497897, 2.001563, 13.309417], [9.013285, -0.000838, 12.394584], [9.01554, 3.022332, 11.37597], [7.430191, 1.004529, 10.365161], [5.843674, 9.036656, 9.390302], [9.010755, 1.997726, 8.3791], [7.419608, 0.015331, 7.346006], [7.492027, 3.000042, 6.454941], [8.721266, 0.999199, 5.206815], [0.789893, 9.0538, 14.539843], [2.003772, 7.018418, 15.766483], [2.072428, -0.001027, 16.682325], [0.486625, 8.037115, 17.70213], [8.409657, 6.019167, 0.008482], [2.07004, 9.035673, 1.017446], [0.486413, 7.016262, 2.017118], [0.491724, 0.022072, 3.053397], [2.006195, 8.037871, 3.963719], [9.084709, 7.018504, 13.310991], [1.090411, 5.008321, 12.398687], [1.095046, 8.037722, 11.376143], [9.019645, 6.018522, 10.387338], [7.428227, 4.019612, 9.414613], [1.102833, 7.023067, 8.393528], [9.043256, 5.027688, 7.418188], [9.107607, 8.047979, 6.444298], [0.820355, 6.010754, 5.214687]]}}, {"cell": "Σ5(310) tilt boundary with one Pb", "site": "in place of one W, 0.1 Å from site 1, with like sites only 2.57 Å apart, 13 neighbours at 2.64–3.48 Å and the next at 3.97", "energy_from_the_grain_eV": -1.304, "k_mesh": [4, 3, 2], "energy_eV": -1124401.0802375684, "stress_GPa": [[4.5208, 0.0444, -0.1736], [0.0444, 2.6278, 0.3143], [-0.1736, 0.3143, -1.1826]], "total_site_moment_bohr_magnetons": 0.0, "start_made_by": "relaxation in the learned potential PET-OMat", "start_angstrom": {"symbols": ["W", "W", "W", "W", "W", "W", "W", "W", "W", "W", "W", "W", "W", "W", "W", "W", "W", "W", "W", "W", "W", "W", "W", "W", "W", "W", "W", "W", "W", "W", "W", "W", "W", "W", "W", "W", "W", "W", "W", "W", "W", "W", "W", "W", "W", "W", "W", "W", "W", "W", "W", "W", "W", "W", "W", "W", "W", "W", "W", "W", "W", "W", "W", "W", "W", "W", "W", "W", "W", "W", "W", "W", "W", "W", "W", "W", "W", "W", "W", "W", "W", "W", "W", "W", "W", "W", "W", "W", "W", "W", "W", "Pb", "W", "W", "W", "W", "W", "W", "W", "W", "W", "W", "W", "W", "W", "W", "W", "W"], "cell": [[9.5064, 0.0, 0.0], [0.0, 10.020625, 0.0], [0.0, 0.0, 18.675206]], "positions": [[2.376773, 3.972003, 14.548239], [3.621918, 1.978696, 15.780908], [3.723702, 4.94458, 16.725493], [2.096648, 2.998998, 17.725546], [0.507067, 0.999594, 0.054234], [3.678681, 4.005346, 1.039877], [2.090469, 1.993407, 2.03973], [2.08981, 5.022503, 3.052424], [3.605201, 3.018037, 3.972461], [1.12033, 2.012265, 13.289834], [2.649228, 0.02616, 12.36398], [2.65287, 3.040225, 11.35289], [1.071451, 1.015706, 10.34428], [8.990281, 9.042084, 9.362837], [2.658809, 2.00998, 8.365898], [1.072088, 0.021958, 7.338347], [1.142192, 3.025429, 6.435829], [2.375936, 0.990697, 5.204467], [3.993676, 9.13033, 14.494239], [5.235906, 7.007604, 15.809303], [5.270041, -0.013091, 16.702204], [3.717833, 8.039451, 17.782838], [2.097703, 6.006026, 0.048906], [5.266238, 9.023493, 1.03957], [3.676152, 6.998357, 2.050905], [3.673462, 0.011053, 3.065047], [5.190897, 8.027635, 3.968883], [2.71095, 7.041058, 13.137825], [4.233155, 5.024822, 12.383746], [4.242117, 8.04796, 11.333249], [2.655495, 6.01655, 10.324722], [1.071744, 4.029901, 9.376106], [4.244288, 7.017803, 8.36406], [2.657876, 5.02948, 7.337901], [2.729521, 8.03583, 6.43156], [3.96078, 5.998641, 5.205267], [5.545558, 4.048961, 14.538268], [6.780349, 1.996928, 15.774275], [6.84917, 4.995629, 16.694623], [5.272301, 3.004922, 17.723547], [3.676778, 1.000118, 0.058643], [6.845923, 4.008745, 1.030812], [5.260586, 1.991325, 2.038874], [5.258609, 5.019247, 3.067687], [6.775835, 3.019396, 3.96965], [4.293115, 2.015034, 13.299794], [5.81921, 0.013768, 12.387381], [5.822214, 3.035172, 11.36349], [4.242816, 1.014529, 10.349209], [2.657473, 9.044037, 9.359319], [5.82676, 2.011283, 8.368185], [4.243385, 0.02299, 7.33989], [4.312728, 3.027607, 6.435648], [5.545279, 0.992495, 5.204076], [7.128334, 9.060413, 14.53101], [8.344485, 7.006235, 15.773803], [8.433591, -0.010429, 16.692129], [6.856102, 8.02086, 17.722593], [5.266293, 5.996396, 0.064531], [8.423748, 9.025529, 1.038861], [6.844916, 7.002164, 2.036367], [6.843717, 0.013023, 3.075391], [8.3595, 8.025894, 3.968236], [5.871292, 7.029558, 13.307895], [7.400222, 5.026023, 12.400168], [7.400735, 8.042476, 11.356762], [5.826295, 6.021034, 10.353771], [4.242063, 4.029661, 9.37615], [7.410727, 7.017734, 8.366092], [5.827811, 5.032043, 7.345837], [5.898646, 8.035284, 6.431793], [7.128574, 5.99643, 5.203628], [8.717863, 4.04169, 14.541476], [0.447778, 1.979427, 15.772269], [0.474321, 4.943904, 16.738872], [8.428261, 3.005818, 17.721734], [6.8462, 0.983114, 0.055342], [0.505927, 4.005261, 1.041108], [8.428204, 1.992183, 2.037469], [8.428569, 5.019297, 3.065555], [0.43748, 3.016662, 3.972216], [7.467869, 2.019772, 13.297735], [8.978371, 0.016578, 12.358548], [8.985703, 3.037561, 11.357657], [7.405709, 1.01638, 10.345728], [5.83069, 9.044718, 9.364652], [8.994066, 2.010182, 8.366504], [7.410794, 0.021964, 7.341916], [7.480579, 3.026216, 6.434685], [8.712983, 0.989391, 5.202435], [0.765989, 9.227693, 14.473587], [2.035533, 6.996614, 15.693748], [2.102432, -0.018465, 16.705714], [0.485703, 8.035828, 17.761311], [8.430172, 5.998933, 0.06076], [2.090073, 9.02287, 1.042413], [0.504871, 7.000316, 2.046517], [0.505169, 0.011236, 3.063141], [2.020104, 8.025534, 3.971074], [9.028885, 7.046283, 13.280249], [1.059934, 5.01827, 12.388036], [1.062871, 8.046893, 11.33351], [8.99086, 6.021356, 10.348742], [7.40935, 4.030269, 9.378502], [1.072435, 7.017186, 8.362928], [8.994483, 5.030926, 7.34478], [9.065853, 8.03395, 6.430113], [0.791405, 5.993559, 5.204986]]}, "relaxed_by_dft_angstrom": {"symbols": ["W", "W", "W", "W", "W", "W", "W", "W", "W", "W", "W", "W", "W", "W", "W", "W", "W", "W", "W", "W", "W", "W", "W", "W", "W", "W", "W", "W", "W", "W", "W", "W", "W", "W", "W", "W", "W", "W", "W", "W", "W", "W", "W", "W", "W", "W", "W", "W", "W", "W", "W", "W", "W", "W", "W", "W", "W", "W", "W", "W", "W", "W", "W", "W", "W", "W", "W", "W", "W", "W", "W", "W", "W", "W", "W", "W", "W", "W", "W", "W", "W", "W", "W", "W", "W", "W", "W", "W", "W", "W", "W", "Pb", "W", "W", "W", "W", "W", "W", "W", "W", "W", "W", "W", "W", "W", "W", "W", "W"], "cell": [[9.5064, 0.0, 0.0], [0.0, 10.020625, 0.0], [0.0, 0.0, 18.675206]], "positions": [[2.378957, 3.989171, 14.552291], [3.606158, 1.98083, 15.776053], [3.712975, 4.955335, 16.725801], [2.084722, 2.992844, 17.722442], [0.498665, 0.994328, 0.05411], [3.666297, 4.003949, 1.038079], [2.079815, 1.991048, 2.040164], [2.080202, 5.021521, 3.045158], [3.5893, 3.016307, 3.975115], [1.134163, 2.023527, 13.29251], [2.656324, 0.031081, 12.361501], [2.665801, 3.043549, 11.355469], [1.081932, 1.019104, 10.341842], [9.003798, 9.042444, 9.361217], [2.668308, 2.011728, 8.36619], [1.080645, 0.023842, 7.340938], [1.15014, 3.026605, 6.436653], [2.370584, 0.987856, 5.205132], [4.01108, 9.130483, 14.481566], [5.21976, 7.015723, 15.803297], [5.262687, -0.011817, 16.704363], [3.704685, 8.039184, 17.781975], [2.084128, 6.004064, 0.040064], [5.254355, 9.020913, 1.044811], [3.664119, 6.994937, 2.05061], [3.663916, 0.009577, 3.066822], [5.176258, 8.022465, 3.97199], [2.731421, 7.031745, 13.156146], [4.243176, 5.025815, 12.395055], [4.253836, 8.049988, 11.337884], [2.667426, 6.0209, 10.330872], [1.083222, 4.032786, 9.376026], [4.254994, 7.020967, 8.364321], [2.664009, 5.031375, 7.340164], [2.742487, 8.035616, 6.429709], [3.956547, 5.992335, 5.200997], [5.549128, 4.02955, 14.536145], [6.774836, 1.990147, 15.776273], [6.83805, 4.99652, 16.691556], [5.258014, 3.004458, 17.720739], [3.666497, 0.995608, 0.056626], [6.833925, 4.006214, 1.030155], [5.249895, 1.990035, 2.040286], [5.249491, 5.014437, 3.0672], [6.767015, 3.016834, 3.967379], [4.306917, 2.013344, 13.300572], [5.83119, 0.015781, 12.38327], [5.833911, 3.036849, 11.36612], [4.250993, 1.016578, 10.348374], [2.666792, 9.045301, 9.362004], [5.835568, 2.01379, 8.366866], [4.252644, 0.024968, 7.339776], [4.31782, 3.029702, 6.435453], [5.538502, 0.998743, 5.204365], [7.138818, 9.069357, 14.524377], [8.326624, 7.000192, 15.772554], [8.423387, -0.012979, 16.696762], [6.843184, 8.018785, 17.721368], [5.259469, 5.995309, 0.065723], [8.411746, 9.024523, 1.044407], [6.833741, 6.99878, 2.037794], [6.834918, 0.008252, 3.07802], [8.352548, 8.019147, 3.970245], [5.897973, 7.034419, 13.304982], [7.412156, 5.025842, 12.39999], [7.411095, 8.044032, 11.354869], [5.837409, 6.022265, 10.3528], [4.251729, 4.033627, 9.378292], [7.42214, 7.020827, 8.363333], [5.831764, 5.034, 7.345701], [5.911975, 8.035875, 6.426129], [7.12469, 5.98969, 5.203453], [8.728151, 4.041344, 14.537573], [0.442534, 1.977975, 15.775858], [0.463423, 4.936754, 16.74062], [8.41522, 2.999804, 17.72643], [6.836517, 0.981058, 0.0574], [0.495326, 4.001965, 1.042953], [8.418994, 1.990146, 2.04111], [8.418876, 5.015633, 3.064435], [0.427751, 3.0132, 3.977262], [7.484157, 2.018336, 13.299763], [8.988416, 0.024693, 12.346857], [8.999678, 3.043728, 11.358179], [7.415308, 1.01822, 10.340526], [5.840672, 9.046406, 9.363129], [9.003354, 2.013011, 8.365148], [7.419881, 0.024115, 7.342314], [7.48597, 3.025306, 6.432968], [8.707715, 0.987811, 5.200887], [0.769609, 9.238815, 14.454532], [2.02388, 7.00254, 15.696693], [2.095525, -0.028921, 16.710752], [0.471493, 8.032083, 17.766514], [8.414182, 5.995198, 0.061494], [2.079127, 9.022062, 1.048099], [0.494663, 6.996975, 2.049654], [0.496159, 0.009192, 3.064378], [2.01103, 8.020892, 3.977109], [9.02527, 7.057334, 13.277969], [1.062719, 5.021615, 12.387434], [1.079513, 8.049497, 11.340249], [9.000989, 6.024294, 10.348055], [7.420313, 4.033573, 9.378785], [1.083474, 7.017381, 8.362389], [9.000206, 5.033105, 7.343516], [9.081475, 8.036169, 6.424295], [0.7889, 5.988218, 5.201379]]}}, {"cell": "Σ5(310) tilt boundary with one Pb", "site": "in place of one W, 0.1 Å from site 3, 13 neighbours at 2.76–3.27 Å and the next at 3.99", "energy_from_the_grain_eV": -0.789, "k_mesh": [4, 3, 2], "energy_eV": -1124400.5745222825, "stress_GPa": [[4.3568, -0.0429, 0.118], [-0.0429, 2.3411, 0.012], [0.118, 0.012, -0.8998]], "total_site_moment_bohr_magnetons": 0.0, "start_made_by": "relaxation in the learned potential PET-OMat", "start_angstrom": {"symbols": ["W", "W", "W", "W", "W", "W", "W", "W", "W", "W", "W", "W", "W", "W", "W", "W", "W", "W", "W", "W", "W", "W", "W", "W", "W", "W", "W", "W", "W", "W", "W", "W", "W", "W", "W", "W", "W", "W", "W", "W", "W", "W", "W", "W", "W", "W", "W", "W", "W", "W", "W", "W", "W", "W", "W", "W", "W", "W", "W", "W", "W", "Pb", "W", "W", "W", "W", "W", "W", "W", "W", "W", "W", "W", "W", "W", "W", "W", "W", "W", "W", "W", "W", "W", "W", "W", "W", "W", "W", "W", "W", "W", "W", "W", "W", "W", "W", "W", "W", "W", "W", "W", "W", "W", "W", "W", "W", "W", "W"], "cell": [[9.5064, 0.0, 0.0], [0.0, 10.020625, 0.0], [0.0, 0.0, 18.675206]], "positions": [[2.373379, 4.041934, 14.532819], [3.597943, 2.007153, 15.762439], [3.667336, 5.012532, 16.674262], [2.083712, 3.023707, 17.699263], [0.501702, 1.004075, 0.0258], [3.664162, 4.020607, 1.007126], [2.088608, 2.003595, 2.018827], [2.08664, 5.018325, 3.04386], [3.605861, 3.014196, 3.966021], [1.14746, 2.006826, 13.300185], [2.663621, 0.002118, 12.394072], [2.664425, 3.02786, 11.369687], [1.079014, 1.006637, 10.364594], [9.00329, 9.03595, 9.382662], [2.657659, 2.006694, 8.389632], [1.083642, 0.019451, 7.359533], [1.151803, 3.028203, 6.436062], [2.386742, 0.976302, 5.204419], [3.957634, 9.04862, 14.535625], [5.184476, 7.018503, 15.766143], [5.251556, 0.002439, 16.668908], [3.666389, 8.0359, 17.702687], [2.081506, 6.020555, 0.024104], [5.228005, 9.013959, 0.989134], [3.659974, 7.001258, 2.011675], [3.653284, 0.008079, 3.041519], [5.088049, 7.946992, 3.987943], [2.731564, 7.016466, 13.299662], [4.248458, 5.013052, 12.392818], [4.25038, 8.037272, 11.36711], [2.665423, 6.018561, 10.364479], [1.079381, 4.026799, 9.386368], [4.250678, 7.018906, 8.374242], [2.65212, 5.035888, 7.371679], [2.734589, 8.02967, 6.430292], [3.948265, 5.958987, 5.210849], [5.54278, 4.041423, 14.531857], [6.769034, 2.004334, 15.768754], [6.836232, 5.010892, 16.67085], [5.249852, 3.028682, 17.687997], [3.663553, 1.004408, 0.027727], [6.834653, 4.032671, 1.002281], [5.226274, 2.037068, 1.987575], [5.253066, 5.017229, 3.047046], [6.781193, 3.042391, 3.943885], [4.317047, 2.006015, 13.301549], [5.833307, 0.002235, 12.392307], [5.834657, 3.028478, 11.370695], [4.250591, 1.006477, 10.365111], [2.662653, 9.031361, 9.390916], [5.83085, 2.009116, 8.390084], [4.240856, 0.023094, 7.368159], [4.293846, 3.03566, 6.454299], [5.492473, 1.048624, 5.342104], [7.126111, 9.051332, 14.533408], [8.351352, 7.018786, 15.765583], [8.421333, 0.002378, 16.667313], [6.835064, 8.035728, 17.700265], [5.249824, 6.00596, 0.027747], [8.43935, 9.01732, 0.984233], [6.828328, 7.005799, 2.019607], [6.866184, 0.043315, 3.19896], [8.414705, 7.929818, 3.982831], [5.900836, 7.016988, 13.301483], [7.416542, 5.014121, 12.391338], [7.418686, 8.037856, 11.366869], [5.835565, 6.018378, 10.36175], [4.250223, 4.028097, 9.390082], [7.41972, 7.017394, 8.373795], [5.829298, 5.030519, 7.357831], [5.902936, 8.02821, 6.435536], [7.132259, 5.965842, 5.201984], [8.711092, 4.042387, 14.53162], [0.430917, 2.00787, 15.761733], [0.499339, 5.012535, 16.674079], [8.42132, 3.030249, 17.684429], [6.835227, 1.003553, 0.032501], [0.501502, 4.021621, 1.003791], [8.461073, 2.056951, 1.976614], [8.42762, 5.022456, 3.040567], [0.444561, 3.022813, 3.956468], [7.48568, 2.006804, 13.301139], [9.000841, 0.002413, 12.391963], [9.00132, 3.028333, 11.369287], [7.419353, 1.007291, 10.358806], [5.834649, 9.03406, 9.386033], [8.999909, 2.010505, 8.383174], [7.41819, 0.020035, 7.356162], [7.477088, 3.029785, 6.440055], [8.812546, 1.037344, 5.30049], [0.78794, 9.051486, 14.53513], [2.01327, 7.015683, 15.756129], [2.083194, -0.001673, 16.677676], [0.498967, 8.035151, 17.699384], [8.418167, 6.008242, 0.026967], [2.078609, 9.031295, 1.010915], [0.503333, 7.000115, 2.009354], [0.506072, 0.013833, 3.052142], [2.014031, 8.023119, 3.959113], [9.069069, 7.017448, 13.301531], [1.078468, 5.013692, 12.391678], [1.079658, 8.037781, 11.367032], [9.002568, 6.018492, 10.360347], [7.418817, 4.025751, 9.384877], [1.081684, 7.018079, 8.376114], [8.999445, 5.028695, 7.352473], [9.073233, 8.030951, 6.433681], [0.805192, 5.981251, 5.204241]]}, "relaxed_by_dft_angstrom": {"symbols": ["W", "W", "W", "W", "W", "W", "W", "W", "W", "W", "W", "W", "W", "W", "W", "W", "W", "W", "W", "W", "W", "W", "W", "W", "W", "W", "W", "W", "W", "W", "W", "W", "W", "W", "W", "W", "W", "W", "W", "W", "W", "W", "W", "W", "W", "W", "W", "W", "W", "W", "W", "W", "W", "W", "W", "W", "W", "W", "W", "W", "W", "Pb", "W", "W", "W", "W", "W", "W", "W", "W", "W", "W", "W", "W", "W", "W", "W", "W", "W", "W", "W", "W", "W", "W", "W", "W", "W", "W", "W", "W", "W", "W", "W", "W", "W", "W", "W", "W", "W", "W", "W", "W", "W", "W", "W", "W", "W", "W"], "cell": [[9.5064, 0.0, 0.0], [0.0, 10.020625, 0.0], [0.0, 0.0, 18.675206]], "positions": [[2.371915, 4.043315, 14.531258], [3.595532, 2.007733, 15.763039], [3.662726, 5.013096, 16.673765], [2.079497, 3.028885, 17.696933], [0.501812, 1.009779, 0.022677], [3.655813, 4.030585, 1.004232], [2.081159, 2.005805, 2.020965], [2.082756, 5.021059, 3.040956], [3.593547, 3.018812, 3.971989], [1.152183, 2.006187, 13.301083], [2.66739, 0.000753, 12.394438], [2.666526, 3.024754, 11.371945], [1.082375, 1.005166, 10.363604], [9.003171, 9.035444, 9.378146], [2.662843, 2.006536, 8.387301], [1.080923, 0.019188, 7.358165], [1.158789, 3.026563, 6.438434], [2.384791, 0.976934, 5.205579], [3.95607, 9.043942, 14.534875], [5.178307, 7.014565, 15.766817], [5.247101, 0.005404, 16.667133], [3.654948, 8.036283, 17.693684], [2.079324, 6.025887, 0.022179], [5.212609, 9.017383, 0.976126], [3.656952, 7.004184, 2.019259], [3.666948, 0.014342, 3.047014], [5.108513, 7.953931, 3.99226], [2.735997, 7.016076, 13.300986], [4.252538, 5.010007, 12.394283], [4.253981, 8.035698, 11.366389], [2.665142, 6.015021, 10.367098], [1.082795, 4.023719, 9.386525], [4.251406, 7.013688, 8.380498], [2.659276, 5.030893, 7.36853], [2.733909, 8.024217, 6.433494], [3.95264, 5.968717, 5.215788], [5.542261, 4.038963, 14.531557], [6.764735, 2.001991, 15.772254], [6.831914, 5.011897, 16.670977], [5.247923, 3.030686, 17.688299], [3.656249, 1.010102, 0.025394], [6.831739, 4.04401, 1.002775], [5.210272, 2.050015, 1.984677], [5.253201, 5.019958, 3.048212], [6.78963, 3.039323, 3.93917], [4.320911, 2.003501, 13.303984], [5.836388, -0.001523, 12.391151], [5.837878, 3.024167, 11.373218], [4.253657, 1.003727, 10.362929], [2.665709, 9.030764, 9.390115], [5.834207, 2.004617, 8.388651], [4.239185, 0.018018, 7.363031], [4.301221, 3.034452, 6.455279], [5.50592, 1.039054, 5.342094], [7.126529, 9.051795, 14.528303], [8.342499, 7.020688, 15.763126], [8.414495, 0.005236, 16.665484], [6.828807, 8.036662, 17.694494], [5.246486, 6.013708, 0.030021], [8.45181, 9.017711, 0.973648], [6.822961, 7.024521, 2.0197], [6.874997, 0.041532, 3.16632], [8.416245, 7.930239, 3.987584], [5.904486, 7.016973, 13.304408], [7.421454, 5.01242, 12.393682], [7.422394, 8.035032, 11.366689], [5.837347, 6.01555, 10.364663], [4.252761, 4.022548, 9.391681], [7.425713, 7.012778, 8.376474], [5.832714, 5.027384, 7.369258], [5.888625, 8.00796, 6.447361], [7.141615, 5.950836, 5.213447], [8.707561, 4.041745, 14.532784], [0.424089, 2.008419, 15.762909], [0.493682, 5.014261, 16.67387], [8.415926, 3.032093, 17.682907], [6.833968, 1.003886, 0.044564], [0.499791, 4.029282, 1.000967], [8.455758, 2.06939, 1.970686], [8.423622, 5.029437, 3.039209], [0.440531, 3.026257, 3.963591], [7.4905, 2.005088, 13.301558], [9.004513, 0.000567, 12.387785], [9.004163, 3.025086, 11.370901], [7.42215, 1.004755, 10.357139], [5.838124, 9.032052, 9.383564], [9.00241, 2.008821, 8.380575], [7.41101, 0.012816, 7.344201], [7.469965, 3.037178, 6.442062], [8.821722, 1.02307, 5.299765], [0.78558, 9.056455, 14.533585], [2.004093, 7.0154, 15.751092], [2.079313, 0.003104, 16.677499], [0.497302, 8.036734, 17.693087], [8.413985, 6.012732, 0.026308], [2.079188, 9.038957, 1.016021], [0.50322, 7.000379, 2.015282], [0.50197, 0.011816, 3.054738], [2.017386, 8.014817, 3.961995], [9.075499, 7.020081, 13.304509], [1.081301, 5.011056, 12.392482], [1.082619, 8.036292, 11.366945], [9.005091, 6.016406, 10.361869], [7.423106, 4.022338, 9.388132], [1.085267, 7.012464, 8.379564], [9.0022, 5.026157, 7.354772], [9.07749, 8.032271, 6.432509], [0.802671, 5.978955, 5.211025]]}}, {"cell": "clean Σ5(210) tilt boundary", "k_mesh": [4, 5, 2], "energy_eV": -873348.3189772194, "stress_GPa": [[3.3706, -0.0, -0.0], [-0.0, 5.5311, -0.2072], [-0.0, -0.2072, -0.4242]], "total_site_moment_bohr_magnetons": 0.0, "start_made_by": "relaxation in the learned potential PET-OMat", "start_angstrom": {"symbols": ["W", "W", "W", "W", "W", "W", "W", "W", "W", "W", "W", "W", "W", "W", "W", "W", "W", "W", "W", "W", "W", "W", "W", "W", "W", "W", "W", "W", "W", "W", "W", "W", "W", "W", "W", "W", "W", "W", "W", "W", "W", "W", "W", "W", "W", "W", "W", "W", "W", "W", "W", "W", "W", "W", "W", "W", "W", "W", "W", "W", "W", "W", "W", "W", "W", "W", "W", "W", "W", "W", "W", "W", "W", "W", "W", "W", "W", "W", "W", "W", "W", "W", "W", "W"], "cell": [[9.5064, 0.0, 0.0], [0.0, 7.085652, -0.0], [0.0, 3.306638, 20.520443]], "positions": [[3.970209, 3.600212, 15.519647], [0.779628, 8.123897, 16.835357], [2.358479, 5.814654, 17.08991], [0.761426, 3.705088, 18.057112], [2.355851, 8.637612, 18.879548], [0.770476, 6.485884, 19.421484], [2.352271, 4.395196, 20.117152], [0.767871, 5.997324, 0.43363], [2.354876, 3.906635, 1.129298], [0.771451, 1.754907, 1.671234], [2.345826, 6.687431, 2.49367], [0.774079, 4.577866, 3.460872], [2.364028, 2.268622, 3.715425], [8.723409, 6.792307, 5.031135], [2.373225, 8.440734, 14.781387], [0.788469, 6.260238, 14.281491], [2.377151, 4.167662, 13.43645], [0.790632, 9.103131, 12.713477], [2.374877, 6.957608, 12.073892], [0.790309, 4.85036, 11.343354], [2.374733, 2.725587, 10.60598], [0.790333, 7.666932, 9.944802], [2.374709, 5.542159, 9.207428], [0.790477, 3.434911, 8.47689], [2.375032, 1.289388, 7.837305], [0.792751, 6.224857, 7.114332], [2.372869, 4.132281, 6.269291], [0.788825, 1.951785, 5.769395], [7.139009, 3.600212, 15.519647], [3.948428, 8.123897, 16.835357], [5.527279, 5.814654, 17.08991], [3.930226, 3.705088, 18.057112], [5.524651, 8.637612, 18.879548], [3.939276, 6.485884, 19.421484], [5.521071, 4.395196, 20.117152], [3.936671, 5.997324, 0.43363], [5.523676, 3.906635, 1.129298], [3.940251, 1.754907, 1.671234], [5.514626, 6.687431, 2.49367], [3.942879, 4.577866, 3.460872], [5.532828, 2.268622, 3.715425], [2.385809, 6.792307, 5.031135], [5.542025, 8.440734, 14.781387], [3.957269, 6.260238, 14.281491], [5.545951, 4.167662, 13.43645], [3.959432, 9.103131, 12.713477], [5.543677, 6.957608, 12.073892], [3.959109, 4.85036, 11.343354], [5.543533, 2.725587, 10.60598], [3.959133, 7.666932, 9.944802], [5.543509, 5.542159, 9.207428], [3.959277, 3.434911, 8.47689], [5.543832, 1.289388, 7.837305], [3.961551, 6.224857, 7.114332], [5.541669, 4.132281, 6.269291], [3.957625, 1.951785, 5.769395], [0.801409, 3.600212, 15.519647], [7.117228, 8.123897, 16.835357], [8.696079, 5.814654, 17.08991], [7.099026, 3.705088, 18.057112], [8.693451, 8.637612, 18.879548], [7.108076, 6.485884, 19.421484], [8.689871, 4.395196, 20.117152], [7.105471, 5.997324, 0.43363], [8.692476, 3.906635, 1.129298], [7.109051, 1.754907, 1.671234], [8.683426, 6.687431, 2.49367], [7.111679, 4.577866, 3.460872], [8.701628, 2.268622, 3.715425], [5.554609, 6.792307, 5.031135], [8.710825, 8.440734, 14.781387], [7.126069, 6.260238, 14.281491], [8.714751, 4.167662, 13.43645], [7.128232, 9.103131, 12.713477], [8.712477, 6.957608, 12.073892], [7.127909, 4.85036, 11.343354], [8.712333, 2.725587, 10.60598], [7.127933, 7.666932, 9.944802], [8.712309, 5.542159, 9.207428], [7.128077, 3.434911, 8.47689], [8.712632, 1.289388, 7.837305], [7.130351, 6.224857, 7.114332], [8.710469, 4.132281, 6.269291], [7.126425, 1.951785, 5.769395]]}, "relaxed_by_dft_angstrom": {"symbols": ["W", "W", "W", "W", "W", "W", "W", "W", "W", "W", "W", "W", "W", "W", "W", "W", "W", "W", "W", "W", "W", "W", "W", "W", "W", "W", "W", "W", "W", "W", "W", "W", "W", "W", "W", "W", "W", "W", "W", "W", "W", "W", "W", "W", "W", "W", "W", "W", "W", "W", "W", "W", "W", "W", "W", "W", "W", "W", "W", "W", "W", "W", "W", "W", "W", "W", "W", "W", "W", "W", "W", "W", "W", "W", "W", "W", "W", "W", "W", "W", "W", "W", "W", "W"], "cell": [[9.5064, 0.0, 0.0], [0.0, 7.085652, 0.0], [0.0, 3.306638, 20.520443]], "positions": [[3.996915, 3.588903, 15.539296], [0.775267, 8.171619, 16.817255], [2.34788, 5.810677, 17.122332], [0.736823, 3.701571, 18.064305], [2.341086, 8.6205, 18.886133], [0.757346, 6.487982, 19.422564], [2.335511, 4.38627, 20.125752], [0.751111, 6.006249, 0.42503], [2.341746, 3.904537, 1.128218], [0.756686, 1.772019, 1.664649], [2.321223, 6.690948, 2.486477], [0.76348, 4.581842, 3.42845], [2.359667, 2.2209, 3.733527], [8.750115, 6.803617, 5.011486], [2.380183, 8.383916, 14.762069], [0.794782, 6.221426, 14.262288], [2.389247, 4.145923, 13.441897], [0.799712, 9.100869, 12.711982], [2.382005, 6.95183, 12.055969], [0.797826, 4.84338, 11.342468], [2.383155, 2.723658, 10.603787], [0.798755, 7.668861, 9.946995], [2.382226, 5.549139, 9.208314], [0.797605, 3.440689, 8.494813], [2.384112, 1.29165, 7.8388], [0.804847, 6.246596, 7.108885], [2.379182, 4.171093, 6.288494], [0.795783, 2.008603, 5.788713], [7.165715, 3.588903, 15.539296], [3.944067, 8.171619, 16.817255], [5.51668, 5.810677, 17.122332], [3.905623, 3.701571, 18.064305], [5.509886, 8.6205, 18.886133], [3.926146, 6.487982, 19.422564], [5.504311, 4.38627, 20.125752], [3.919911, 6.006249, 0.42503], [5.510546, 3.904537, 1.128218], [3.925486, 1.772019, 1.664649], [5.490023, 6.690948, 2.486477], [3.93228, 4.581842, 3.42845], [5.528467, 2.2209, 3.733527], [2.412515, 6.803617, 5.011486], [5.548983, 8.383916, 14.762069], [3.963582, 6.221426, 14.262288], [5.558047, 4.145923, 13.441897], [3.968512, 9.100869, 12.711982], [5.550805, 6.95183, 12.055969], [3.966626, 4.84338, 11.342468], [5.551955, 2.723658, 10.603787], [3.967555, 7.668861, 9.946995], [5.551026, 5.549139, 9.208314], [3.966405, 3.440689, 8.494813], [5.552912, 1.29165, 7.8388], [3.973647, 6.246596, 7.108885], [5.547982, 4.171093, 6.288494], [3.964583, 2.008603, 5.788713], [0.828115, 3.588903, 15.539296], [7.112867, 8.171619, 16.817255], [8.68548, 5.810677, 17.122332], [7.074423, 3.701571, 18.064305], [8.678686, 8.6205, 18.886133], [7.094946, 6.487982, 19.422564], [8.673111, 4.38627, 20.125752], [7.088711, 6.006249, 0.42503], [8.679346, 3.904537, 1.128218], [7.094286, 1.772019, 1.664649], [8.658823, 6.690948, 2.486477], [7.10108, 4.581842, 3.42845], [8.697267, 2.2209, 3.733527], [5.581315, 6.803617, 5.011486], [8.717783, 8.383916, 14.762069], [7.132382, 6.221426, 14.262288], [8.726847, 4.145923, 13.441897], [7.137312, 9.100869, 12.711982], [8.719605, 6.95183, 12.055969], [7.135426, 4.84338, 11.342468], [8.720755, 2.723658, 10.603787], [7.136355, 7.668861, 9.946995], [8.719826, 5.549139, 9.208314], [7.135205, 3.440689, 8.494813], [8.721712, 1.29165, 7.8388], [7.142447, 6.246596, 7.108885], [8.716782, 4.171093, 6.288494], [7.133383, 2.008603, 5.788713]]}}, {"cell": "Σ5(210) tilt boundary with one Pb", "site": "in place of one W, 0.1 Å from site 1, 12 neighbours at 2.65–3.37 Å and the next at 3.89", "energy_from_the_grain_eV": -2.566, "k_mesh": [4, 5, 2], "energy_eV": -874870.9468050756, "stress_GPa": [[2.3776, 0.0291, -0.3824], [0.0291, 4.2499, -0.5356], [-0.3824, -0.5356, -2.7271]], "total_site_moment_bohr_magnetons": 0.0, "start_made_by": "relaxation in the learned potential PET-OMat", "start_angstrom": {"symbols": ["W", "W", "W", "W", "W", "W", "W", "W", "W", "W", "W", "W", "W", "W", "W", "W", "W", "W", "W", "W", "W", "W", "W", "W", "W", "W", "W", "W", "Pb", "W", "W", "W", "W", "W", "W", "W", "W", "W", "W", "W", "W", "W", "W", "W", "W", "W", "W", "W", "W", "W", "W", "W", "W", "W", "W", "W", "W", "W", "W", "W", "W", "W", "W", "W", "W", "W", "W", "W", "W", "W", "W", "W", "W", "W", "W", "W", "W", "W", "W", "W", "W", "W", "W", "W"], "cell": [[9.5064, 0.0, 0.0], [0.0, 7.085652, 0.0], [0.0, 3.306638, 20.520443]], "positions": [[3.855183, 3.581232, 15.520665], [0.767479, 8.198456, 16.819915], [2.358792, 5.815938, 17.130066], [0.745773, 3.733072, 18.076873], [2.354618, 8.65353, 18.888618], [0.774255, 6.523861, 19.443576], [2.352607, 4.418858, 20.139529], [0.770904, 6.035563, 0.438706], [2.356251, 3.938845, 1.149103], [0.780337, 1.806377, 1.69189], [2.344733, 6.724305, 2.491772], [0.776491, 4.619848, 3.458929], [2.365047, 2.254867, 3.747881], [8.726168, 6.817884, 5.018458], [2.376404, 8.329918, 14.748529], [0.781736, 6.191482, 14.258702], [2.381548, 4.113386, 13.390043], [0.796464, 9.06799, 12.690249], [2.37657, 6.920488, 12.041455], [0.796336, 4.819671, 11.317149], [2.377865, 2.692197, 10.586401], [0.795474, 7.64083, 9.925983], [2.376956, 5.525973, 9.1859], [0.793009, 3.419228, 8.484773], [2.378526, 1.269484, 7.830377], [0.797543, 6.222461, 7.089623], [2.375751, 4.157924, 6.287959], [0.792384, 1.994533, 5.791146], [7.149385, 3.681195, 15.660454], [3.962615, 8.198456, 16.819915], [5.497857, 5.875941, 17.233423], [3.943693, 3.733072, 18.076873], [5.522872, 8.647981, 18.906879], [3.938247, 6.523861, 19.443576], [5.514124, 4.414842, 20.185336], [3.93431, 6.035563, 0.438706], [5.520278, 3.936624, 1.160918], [3.928899, 1.806377, 1.69189], [5.503133, 6.724543, 2.50057], [3.941093, 4.619848, 3.458929], [5.527388, 2.255549, 3.751715], [2.396185, 6.819598, 5.011303], [5.534559, 8.343143, 14.730131], [3.969766, 6.191482, 14.258702], [5.525761, 4.112294, 13.392047], [3.960588, 9.06799, 12.690249], [5.544443, 6.923995, 12.023946], [3.957576, 4.819671, 11.317149], [5.543521, 2.69575, 10.580159], [3.960255, 7.64083, 9.925983], [5.546324, 5.525007, 9.193091], [3.960131, 3.419228, 8.484773], [5.546977, 1.269053, 7.828937], [3.965553, 6.222461, 7.089623], [5.544182, 4.158379, 6.289854], [3.960424, 1.994533, 5.791146], [0.937186, 3.581232, 15.520665], [7.118247, 8.074687, 16.817465], [8.726126, 5.875941, 17.233423], [7.097933, 3.695017, 18.292706], [8.692763, 8.647981, 18.906879], [7.109451, 6.529496, 19.491487], [8.69749, 4.414842, 20.185336], [7.105807, 6.025834, 0.475565], [8.698623, 3.936624, 1.160918], [7.107818, 1.801066, 1.710322], [8.692732, 6.724543, 2.50057], [7.111992, 4.612698, 3.479968], [8.709106, 2.255549, 3.751715], [5.572602, 6.817884, 5.018458], [8.724649, 8.343143, 14.730131], [7.128951, 6.220326, 14.15752], [8.743735, 4.112294, 13.392047], [7.131726, 9.073864, 12.68166], [8.715097, 6.923995, 12.023946], [7.130156, 4.807452, 11.31113], [8.718609, 2.69575, 10.580159], [7.131065, 7.645738, 9.932794], [8.713988, 5.525007, 9.193091], [7.12977, 3.416502, 8.482577], [8.716474, 1.269053, 7.828937], [7.134748, 6.223986, 7.096983], [8.71372, 4.158379, 6.289854], [7.129604, 1.997108, 5.787872]]}, "relaxed_by_dft_angstrom": {"symbols": ["W", "W", "W", "W", "W", "W", "W", "W", "W", "W", "W", "W", "W", "W", "W", "W", "W", "W", "W", "W", "W", "W", "W", "W", "W", "W", "W", "W", "Pb", "W", "W", "W", "W", "W", "W", "W", "W", "W", "W", "W", "W", "W", "W", "W", "W", "W", "W", "W", "W", "W", "W", "W", "W", "W", "W", "W", "W", "W", "W", "W", "W", "W", "W", "W", "W", "W", "W", "W", "W", "W", "W", "W", "W", "W", "W", "W", "W", "W", "W", "W", "W", "W", "W", "W"], "cell": [[9.5064, 0.0, 0.0], [0.0, 7.085652, 0.0], [0.0, 3.306638, 20.520443]], "positions": [[3.919405, 3.575094, 15.486758], [0.742694, 8.15029, 16.827078], [2.318996, 5.803826, 17.15093], [0.686096, 3.705803, 18.106205], [2.298562, 8.637274, 18.893056], [0.71443, 6.507577, 19.455873], [2.284112, 4.39964, 20.151565], [0.697321, 6.008997, 0.449063], [2.29503, 3.919998, 1.15096], [0.713841, 1.780598, 1.695916], [2.227865, 6.700121, 2.503963], [0.740582, 4.580173, 3.459228], [2.346607, 2.240876, 3.745397], [8.862397, 6.812815, 5.002807], [2.398937, 8.359108, 14.74353], [0.805604, 6.199035, 14.265921], [2.414617, 4.134639, 13.375377], [0.833399, 9.083514, 12.695946], [2.409552, 6.943573, 12.035895], [0.829633, 4.839961, 11.314649], [2.415352, 2.714006, 10.580588], [0.834004, 7.663882, 9.928095], [2.412663, 5.547872, 9.186349], [0.830545, 3.443474, 8.481495], [2.422679, 1.290645, 7.833099], [0.857905, 6.247287, 7.100458], [2.406495, 4.175545, 6.284361], [0.827924, 2.008517, 5.797224], [7.187088, 3.661463, 15.634078], [3.946421, 8.176113, 16.825041], [5.444023, 5.856509, 17.219117], [3.848423, 3.706419, 18.059453], [5.472906, 8.643036, 18.907369], [3.880923, 6.505555, 19.439278], [5.448044, 4.40146, 20.171836], [3.858373, 6.01463, 0.441226], [5.458031, 3.91772, 1.156472], [3.866062, 1.783863, 1.690409], [5.388824, 6.703826, 2.50435], [3.90621, 4.582461, 3.455663], [5.509742, 2.238449, 3.75297], [2.511483, 6.814322, 5.006589], [5.545221, 8.373916, 14.733251], [3.990193, 6.211355, 14.254159], [5.560324, 4.138143, 13.367778], [3.986328, 9.08156, 12.684386], [5.581717, 6.94461, 12.027526], [3.996055, 4.839859, 11.312666], [5.583955, 2.714395, 10.577236], [3.999717, 7.662179, 9.923169], [5.585229, 5.547427, 9.190268], [4.000571, 3.443439, 8.479822], [5.592636, 1.290402, 7.828938], [4.025462, 6.245619, 7.097105], [5.576925, 4.178336, 6.280582], [3.994837, 2.007086, 5.796096], [1.042867, 3.568699, 15.547616], [7.096317, 8.005908, 16.824532], [8.681686, 5.864039, 17.238638], [7.036642, 3.661188, 18.284566], [8.634579, 8.638505, 18.903915], [7.051487, 6.506902, 19.48878], [8.624877, 4.396947, 20.177508], [7.030364, 6.004744, 0.486605], [8.634846, 3.914349, 1.156733], [7.043105, 1.780683, 1.710841], [8.568706, 6.69729, 2.510195], [7.076902, 4.576615, 3.492944], [8.690112, 2.240339, 3.753899], [5.678689, 6.81669, 5.004152], [8.746218, 8.376494, 14.740739], [7.158996, 6.240449, 14.159552], [8.78424, 4.134442, 13.398028], [7.162306, 9.095366, 12.691308], [8.746218, 6.941321, 12.034151], [7.168879, 4.831506, 11.306514], [8.75628, 2.715902, 10.583927], [7.170665, 7.667414, 9.933163], [8.751006, 5.54821, 9.19283], [7.169666, 3.440218, 8.476912], [8.761651, 1.291306, 7.829855], [7.194818, 6.249416, 7.097793], [8.745476, 4.180222, 6.279527], [7.164949, 2.008005, 5.790881]]}}, {"cell": "Σ5(210) tilt boundary with one Pb", "site": "in place of one W, 0.1 Å from site 4, 12 neighbours at 2.66–3.39 Å and the next at 3.97", "energy_from_the_grain_eV": -2.501, "k_mesh": [4, 5, 2], "energy_eV": -874870.8514584877, "stress_GPa": [[2.466, -0.0501, -0.506], [-0.0501, 3.6033, 0.9381], [-0.506, 0.9381, -3.2791]], "total_site_moment_bohr_magnetons": 0.0, "start_made_by": "relaxation in the learned potential PET-OMat", "start_angstrom": {"symbols": ["W", "W", "W", "Pb", "W", "W", "W", "W", "W", "W", "W", "W", "W", "W", "W", "W", "W", "W", "W", "W", "W", "W", "W", "W", "W", "W", "W", "W", "W", "W", "W", "W", "W", "W", "W", "W", "W", "W", "W", "W", "W", "W", "W", "W", "W", "W", "W", "W", "W", "W", "W", "W", "W", "W", "W", "W", "W", "W", "W", "W", "W", "W", "W", "W", "W", "W", "W", "W", "W", "W", "W", "W", "W", "W", "W", "W", "W", "W", "W", "W", "W", "W", "W", "W"], "cell": [[9.5064, 0.0, 0.0], [0.0, 7.085652, 0.0], [0.0, 3.306638, 20.520443]], "positions": [[3.991268, 3.600027, 15.571088], [0.780647, 7.949013, 16.846709], [2.425231, 5.732308, 16.458984], [0.760333, 3.745515, 18.005402], [2.366125, 8.514279, 18.943386], [0.771851, 6.423531, 19.533186], [2.374076, 4.304636, 20.222895], [0.768207, 5.922121, 0.488811], [2.357545, 3.833503, 1.183624], [0.770218, 1.69493, 1.731103], [2.354248, 6.634259, 2.532024], [0.774392, 4.545288, 3.467032], [2.365633, 2.188729, 3.771418], [8.737691, 6.807907, 5.041821], [2.376112, 8.46147, 14.774923], [0.791351, 6.321616, 14.183876], [2.390757, 4.229105, 13.447371], [0.794126, 9.168798, 12.697755], [2.38061, 7.034101, 12.040472], [0.792556, 4.913079, 11.339794], [2.379351, 2.794595, 10.611356], [0.793465, 7.734702, 9.941635], [2.378093, 5.605776, 9.21815], [0.79217, 3.495774, 8.502508], [2.378678, 1.340183, 7.856958], [0.797148, 6.288221, 7.130674], [2.376682, 4.20383, 6.296918], [0.792004, 2.036833, 5.821115], [7.138703, 3.600027, 15.571088], [3.935341, 8.108488, 16.835358], [5.527592, 5.726848, 17.235852], [3.97163, 3.61227, 18.142444], [5.523418, 8.532764, 18.912925], [3.928667, 6.399555, 19.443154], [5.521407, 4.304564, 20.184528], [3.941176, 5.920132, 0.467955], [5.525051, 3.832978, 1.154266], [3.946129, 1.710385, 1.71321], [5.513533, 6.63347, 2.515913], [3.944911, 4.538404, 3.476417], [5.533847, 2.197021, 3.774141], [2.39228, 6.807907, 5.041821], [5.545204, 8.458692, 14.784378], [3.967938, 6.311638, 14.228094], [5.550348, 4.22823, 13.459146], [3.963825, 9.177467, 12.717217], [5.54537, 7.034958, 12.042025], [3.966707, 4.914116, 11.341323], [5.546665, 2.79528, 10.612293], [3.964184, 7.736739, 9.949734], [5.545756, 5.604226, 9.219719], [3.961314, 3.495, 8.501559], [5.547326, 1.339796, 7.856863], [3.966581, 6.290504, 7.128773], [5.544551, 4.205745, 6.297049], [3.96205, 2.035076, 5.818604], [0.811785, 3.540418, 15.372488], [7.132354, 8.108488, 16.835358], [8.629954, 5.732308, 16.458984], [7.055437, 3.61227, 18.142444], [8.680712, 8.514279, 18.943386], [7.121436, 6.399555, 19.443154], [8.668739, 4.304636, 20.222895], [7.101639, 5.920132, 0.467955], [8.692558, 3.833503, 1.183624], [7.100708, 1.710385, 1.71321], [8.672819, 6.634259, 2.532024], [7.110274, 4.538404, 3.476417], [8.702062, 2.188729, 3.771418], [5.564985, 6.808034, 5.033028], [8.714297, 8.46147, 14.774923], [7.121165, 6.311638, 14.228094], [8.70994, 4.229105, 13.447371], [7.130828, 9.177467, 12.717217], [8.710131, 7.034101, 12.040472], [7.124806, 4.914116, 11.341323], [8.71398, 2.794595, 10.611356], [7.129146, 7.736739, 9.949734], [8.71342, 5.605776, 9.21815], [7.129427, 3.495, 8.501559], [8.715975, 1.340183, 7.856958], [7.134116, 6.290504, 7.128773], [8.712421, 4.20383, 6.296918], [7.128359, 2.035076, 5.818604]]}, "relaxed_by_dft_angstrom": {"symbols": ["W", "W", "W", "Pb", "W", "W", "W", "W", "W", "W", "W", "W", "W", "W", "W", "W", "W", "W", "W", "W", "W", "W", "W", "W", "W", "W", "W", "W", "W", "W", "W", "W", "W", "W", "W", "W", "W", "W", "W", "W", "W", "W", "W", "W", "W", "W", "W", "W", "W", "W", "W", "W", "W", "W", "W", "W", "W", "W", "W", "W", "W", "W", "W", "W", "W", "W", "W", "W", "W", "W", "W", "W", "W", "W", "W", "W", "W", "W", "W", "W", "W", "W", "W", "W"], "cell": [[9.5064, 0.0, 0.0], [0.0, 7.085652, 0.0], [0.0, 3.306638, 20.520443]], "positions": [[4.02262, 3.595942, 15.560497], [0.773712, 7.870454, 16.858836], [2.451615, 5.699793, 16.363614], [0.733097, 3.724092, 18.012222], [2.336901, 8.48887, 18.945365], [0.733155, 6.395474, 19.575757], [2.336739, 4.288034, 20.236988], [0.720555, 5.90865, 0.48504], [2.31252, 3.805056, 1.191431], [0.724996, 1.657995, 1.758302], [2.26798, 6.606903, 2.534457], [0.747012, 4.513875, 3.462972], [2.354, 2.181378, 3.781489], [8.834557, 6.821055, 5.023481], [2.378343, 8.514017, 14.775882], [0.801428, 6.357005, 14.183971], [2.396479, 4.248347, 13.438088], [0.809513, 9.180717, 12.685272], [2.396801, 7.05055, 12.042639], [0.814596, 4.933559, 11.33426], [2.401934, 2.811035, 10.607733], [0.818578, 7.750546, 9.935427], [2.402555, 5.622959, 9.211187], [0.817775, 3.513446, 8.499363], [2.409151, 1.356341, 7.856966], [0.844227, 6.304453, 7.127506], [2.399132, 4.21872, 6.293421], [0.815859, 2.055602, 5.824276], [7.13341, 3.59898, 15.538871], [3.919723, 8.101006, 16.853351], [5.506776, 5.705797, 17.250832], [3.937068, 3.584475, 18.160508], [5.489167, 8.51617, 18.927795], [3.895504, 6.379221, 19.457911], [5.478023, 4.284, 20.196443], [3.895988, 5.897604, 0.484796], [5.483939, 3.814603, 1.168213], [3.90411, 1.685079, 1.731182], [5.43237, 6.613865, 2.532995], [3.919222, 4.508991, 3.491066], [5.519871, 2.196762, 3.78378], [2.495074, 6.813009, 5.031365], [5.5523, 8.497445, 14.79229], [3.971248, 6.351717, 14.232709], [5.562573, 4.253268, 13.445617], [3.980861, 9.190624, 12.714886], [5.564241, 7.051428, 12.044085], [3.989322, 4.93535, 11.339416], [5.569298, 2.812021, 10.6117], [3.989394, 7.752756, 9.947642], [5.570482, 5.619186, 9.213217], [3.987496, 3.513217, 8.49643], [5.579085, 1.355022, 7.858967], [4.013191, 6.30766, 7.131805], [5.565366, 4.219687, 6.290913], [3.988075, 2.047289, 5.821403], [0.812594, 3.521923, 15.361806], [7.12561, 8.082271, 16.852528], [8.621449, 5.71805, 16.381318], [6.997589, 3.573805, 18.135826], [8.651209, 8.483873, 18.938634], [7.083864, 6.370186, 19.450603], [8.620961, 4.285239, 20.220934], [7.052059, 5.896049, 0.4762], [8.653901, 3.804446, 1.185933], [7.05737, 1.681112, 1.726121], [8.593934, 6.608615, 2.526826], [7.082698, 4.51036, 3.48176], [8.679966, 2.189069, 3.779935], [5.66358, 6.811485, 5.031174], [8.728075, 8.513961, 14.781429], [7.137669, 6.354082, 14.228233], [8.730502, 4.25009, 13.437158], [7.144972, 9.189413, 12.712715], [8.733535, 7.051272, 12.042372], [7.144837, 4.935385, 11.339102], [8.736976, 2.811717, 10.607937], [7.15379, 7.752128, 9.946813], [8.738056, 5.623888, 9.211078], [7.154935, 3.513998, 8.496524], [8.747829, 1.357164, 7.857721], [7.18397, 6.308632, 7.129751], [8.731844, 4.221894, 6.295368], [7.152761, 2.050198, 5.822249]]}}, {"cell": "Σ5(210) tilt boundary with one Pb", "site": "in place of one W, 0.4 Å from site 10, with like sites only 2.83 Å apart, 14 neighbours at 2.79–3.51 Å and the next at 4.20", "energy_from_the_grain_eV": -2.077, "k_mesh": [4, 5, 2], "energy_eV": -874870.4802453353, "stress_GPa": [[2.8004, -0.0684, -0.5891], [-0.0684, 3.1635, 0.4599], [-0.5891, 0.4599, -2.2304]], "total_site_moment_bohr_magnetons": 0.0, "start_made_by": "relaxation in the learned potential PET-OMat", "start_angstrom": {"symbols": ["W", "W", "W", "W", "W", "Pb", "W", "W", "W", "W", "W", "W", "W", "W", "W", "W", "W", "W", "W", "W", "W", "W", "W", "W", "W", "W", "W", "W", "W", "W", "W", "W", "W", "W", "W", "W", "W", "W", "W", "W", "W", "W", "W", "W", "W", "W", "W", "W", "W", "W", "W", "W", "W", "W", "W", "W", "W", "W", "W", "W", "W", "W", "W", "W", "W", "W", "W", "W", "W", "W", "W", "W", "W", "W", "W", "W", "W", "W", "W", "W", "W", "W", "W", "W"], "cell": [[9.5064, 0.0, 0.0], [0.0, 7.085652, 0.0], [0.0, 3.306638, 20.520443]], "positions": [[4.01241, 3.551818, 15.563541], [0.780647, 8.14149, 16.808513], [2.412687, 5.616987, 16.453994], [0.760333, 3.584317, 18.134489], [2.379985, 8.618258, 18.92426], [0.771851, 6.321138, 19.093578], [2.389025, 4.308834, 20.21077], [0.768207, 5.970697, 0.492488], [2.357145, 3.894086, 1.185402], [0.770218, 1.760936, 1.69789], [2.359179, 6.673221, 2.53803], [0.774392, 4.576789, 3.488068], [2.363516, 2.210849, 3.767384], [8.747027, 6.815782, 5.048671], [2.376638, 8.433655, 14.771188], [0.791351, 6.282855, 14.207908], [2.387653, 4.197368, 13.470899], [0.794126, 9.155582, 12.72224], [2.379995, 7.007253, 12.049457], [0.792556, 4.88899, 11.362526], [2.377969, 2.772534, 10.619231], [0.793465, 7.716866, 9.955487], [2.37694, 5.588108, 9.227377], [0.79217, 3.480632, 8.512303], [2.37911, 1.328407, 7.860329], [0.797148, 6.2805, 7.142749], [2.376862, 4.19875, 6.304902], [0.792004, 2.03641, 5.819525], [7.117559, 3.551818, 15.563541], [3.921855, 8.069801, 16.845574], [5.527592, 5.75551, 17.215771], [3.92211, 3.665661, 18.112723], [5.523418, 8.591561, 18.895146], [3.948049, 6.455093, 19.479586], [5.521407, 4.350301, 20.164403], [3.946153, 5.977964, 0.455426], [5.525051, 3.873233, 1.158286], [3.942277, 1.747329, 1.709611], [5.513533, 6.671202, 2.512102], [3.944725, 4.570672, 3.464262], [5.533847, 2.224904, 3.76508], [2.382943, 6.815782, 5.048671], [5.545204, 8.409326, 14.791735], [3.967971, 6.270312, 14.232213], [5.550348, 4.192003, 13.455402], [3.965867, 9.146415, 12.721487], [5.54537, 7.003837, 12.048172], [3.959659, 4.886889, 11.354112], [5.546665, 2.771761, 10.618903], [3.963449, 7.714221, 9.95488], [5.545756, 5.586518, 9.224551], [3.96083, 3.479378, 8.510206], [5.547326, 1.327959, 7.858949], [3.966588, 6.279615, 7.132545], [5.544551, 4.200703, 6.30522], [3.960051, 2.032306, 5.816251], [0.811785, 3.552544, 15.557934], [7.145839, 8.069801, 16.845574], [8.642496, 5.616987, 16.453994], [7.104955, 3.665661, 18.112723], [8.666851, 8.618258, 18.92426], [7.102053, 6.455093, 19.479586], [8.653788, 4.308834, 20.21077], [7.096661, 5.977964, 0.455426], [8.692957, 3.894086, 1.185402], [7.104559, 1.747329, 1.709611], [8.667886, 6.673221, 2.53803], [7.110458, 4.570672, 3.464262], [8.704177, 2.210849, 3.767384], [5.564985, 6.819744, 5.036682], [8.713769, 8.433655, 14.771188], [7.12113, 6.270312, 14.232213], [8.713042, 4.197368, 13.470899], [7.128784, 9.146415, 12.721487], [8.710744, 7.007253, 12.049457], [7.131853, 4.886889, 11.354112], [8.715361, 2.772534, 10.619231], [7.12988, 7.714221, 9.95488], [8.714572, 5.588108, 9.227377], [7.129909, 3.479378, 8.510206], [8.715542, 1.328407, 7.860329], [7.134107, 6.279615, 7.132545], [8.71224, 4.19875, 6.304902], [7.130356, 2.032306, 5.816251]]}, "relaxed_by_dft_angstrom": {"symbols": ["W", "W", "W", "W", "W", "Pb", "W", "W", "W", "W", "W", "W", "W", "W", "W", "W", "W", "W", "W", "W", "W", "W", "W", "W", "W", "W", "W", "W", "W", "W", "W", "W", "W", "W", "W", "W", "W", "W", "W", "W", "W", "W", "W", "W", "W", "W", "W", "W", "W", "W", "W", "W", "W", "W", "W", "W", "W", "W", "W", "W", "W", "W", "W", "W", "W", "W", "W", "W", "W", "W", "W", "W", "W", "W", "W", "W", "W", "W", "W", "W", "W", "W", "W", "W"], "cell": [[9.5064, 0.0, 0.0], [0.0, 7.085652, 0.0], [0.0, 3.306638, 20.520443]], "positions": [[4.02571, 3.542659, 15.554652], [0.76745, 8.083575, 16.82184], [2.434019, 5.596816, 16.375178], [0.690221, 3.571893, 18.137118], [2.324858, 8.628786, 18.920378], [0.717317, 6.316718, 19.117929], [2.32368, 4.306816, 20.2043], [0.691083, 5.962778, 0.49439], [2.285708, 3.88962, 1.178393], [0.701554, 1.765232, 1.684477], [2.22076, 6.676242, 2.543306], [0.738288, 4.55874, 3.479935], [2.337902, 2.211458, 3.771004], [8.878105, 6.803307, 5.033745], [2.393158, 8.472173, 14.776454], [0.810756, 6.311342, 14.222356], [2.408054, 4.205218, 13.453512], [0.822303, 9.153853, 12.721649], [2.411528, 7.015073, 12.05486], [0.829108, 4.899736, 11.357784], [2.415727, 2.777722, 10.618285], [0.833525, 7.721472, 9.954317], [2.416056, 5.593687, 9.224484], [0.832949, 3.487401, 8.512692], [2.427901, 1.333179, 7.862096], [0.863985, 6.284928, 7.141536], [2.408538, 4.203625, 6.30349], [0.829163, 2.03634, 5.822666], [7.174624, 3.539881, 15.540495], [3.912556, 8.072728, 16.871599], [5.500978, 5.748595, 17.242288], [3.877184, 3.653619, 18.12347], [5.468488, 8.584378, 18.910264], [3.890746, 6.440968, 19.474683], [5.452662, 4.344392, 20.176901], [3.873523, 5.961993, 0.474311], [5.457623, 3.86542, 1.169172], [3.873125, 1.731635, 1.717711], [5.388162, 6.660477, 2.525944], [3.901544, 4.543426, 3.472817], [5.508015, 2.22657, 3.767428], [2.518288, 6.81161, 5.039495], [5.562605, 8.446172, 14.806407], [3.984596, 6.309779, 14.238387], [5.577846, 4.21274, 13.469429], [3.994412, 9.152207, 12.723913], [5.576773, 7.010903, 12.058962], [3.997334, 4.897748, 11.354298], [5.583007, 2.780788, 10.62475], [4.003921, 7.72025, 9.956013], [5.583067, 5.59255, 9.218874], [4.002368, 3.486339, 8.506526], [5.596415, 1.335655, 7.859331], [4.035153, 6.287342, 7.133648], [5.576743, 4.208601, 6.301747], [3.997252, 2.035911, 5.817368], [0.832326, 3.519871, 15.543549], [7.117947, 8.04614, 16.874473], [8.656339, 5.60033, 16.385344], [7.005366, 3.642518, 18.11192], [8.619595, 8.62372, 18.919672], [7.038187, 6.43092, 19.470072], [8.579295, 4.30639, 20.20191], [7.016299, 5.959825, 0.47123], [8.622492, 3.886482, 1.175424], [7.035403, 1.729898, 1.717779], [8.540762, 6.661679, 2.54478], [7.076599, 4.54488, 3.476398], [8.696182, 2.205028, 3.768015], [5.710314, 6.826543, 5.022587], [8.730751, 8.469522, 14.776253], [7.145161, 6.30679, 14.239272], [8.745347, 4.207169, 13.449343], [7.156893, 9.150381, 12.720503], [8.743953, 7.015177, 12.052719], [7.164335, 4.898324, 11.355222], [8.751883, 2.778263, 10.617242], [7.168747, 7.719407, 9.954794], [8.751902, 5.594254, 9.222684], [7.168876, 3.487363, 8.508198], [8.764386, 1.333622, 7.86198], [7.200367, 6.287421, 7.1348], [8.747385, 4.204659, 6.303283], [7.16999, 2.041799, 5.816218]]}}], "run_times": ["r²SCAN equation of state in the DFT code (1 atoms): 12 s on 16 vCPUs (Intel Xeon).", "vibrations with the learned potential PET-OMat (128 atoms): 84 s on 16 vCPUs (AMD EPYC).", "search for sites, and vibrations, with the learned potential PET-OMat, 4 runs (84 to 128 atoms): 107 to 170 s each on 16 vCPUs (AMD EPYC, Intel Xeon).", "r²SCAN relaxation, 10 runs (84 to 128 atoms): 60 to 2,325 s each on 16 vCPUs (AMD EPYC, Intel Xeon).", "search for the boundary's structure with the learned potential PET-OMat, 3 runs (84 to 108 atoms): 39 to 58 s each on 16 vCPUs (AMD EPYC, Intel Xeon).", "r²SCAN relaxation, 3 runs (96 atoms): 114 to 306 s each on 60 vCPUs (AMD EPYC)."]}